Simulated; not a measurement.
{"material": "FeB₄ on Si(111)", "family": "metallic compounds on silicon and germanium", "design": {"semiconductor": "Si", "face": "(111)", "contact": "FeB4"}, "name": "FeB₄ on Si(111)", "semiconductor": "Si", "semiconductor_face": "(111)", "contact": "FeB4", "contact_structure": "relaxed from COD 1512396", "contact_space_group": "Pnnm", "spin": "none, so any magnetic order is left out", "terminating_element": null, "segregated_element": null, "method": "Periodic cells of alternating semiconductor and contact, each with two interfaces and its own orientation of the contact, which takes the strain. The learned potential PET-MAD chose each cell's endings and arrangement. Our DFT code then relaxed all but the semiconductor's middle in r²SCAN (PAW, 480 eV). A barrier joins r²SCAN's Fermi level to the bulk's HSE06 band edges through the electrostatic potential in that middle, with spin–orbit coupling in the valence edge. It and the interface energy are means of the cell's two interfaces. The interface energy is against the bulk semiconductor and the strained contact, whose strain energy is the learned potential's, at the chemical potentials given, which are in the middle of any range that is left free, and against the pure element for any added atoms. That with no reservoir has each cell at the potentials that favour it least, of those that the two crystals allow. A relaxation has settled once its forces are under 0.12 eV/Å and the next step promises under 0.03 eV, or once they are under 0.35 eV/Å and two steps have gained under 0.03 eV.", "check_against_measurements": {"summary": "This method failed its comparison with measurements on such contacts. Against published barriers of 12 compound contacts on Si and Ge, half of them sputtered nitrides and most with one reading, it was 0.30 eV off (root mean square). The difference between two contacts was 0.36 eV off, which is worse than the 0.26 eV of predicting none, and had the right sign in only 7 of 18 pairs that differ by 0.2 eV or more. Three of the nitrides, including the worst miss, had an amorphous layer at the interface, which the calculation lacks, but it fails without them too. SiGe and interface energies are unchecked. So these values are this method's, and aren't known to be a real contact's.", "properties": {}}, "notes": ["every interface is clean and at 0 K; the search lets the outer 3 to 4 Å of each crystal mix, which for a reactive metal can take up most or all of the contact, as that may be only 11 Å thick", "the search is short and can miss the lowest arrangement, and the barriers have no image lowering or band bending", "the k-mesh is shifted to leave out the zone's centre, so states at a band's very edge aren't sampled; a negative barrier means that the Fermi level lies in the band, and its size is rough", "VASP supplied the band edges' small steps from the k-mesh to the true extrema, and the spin–orbit shift"], "electron_barrier_eV": 0.5, "hole_barrier_eV": 0.62, "hse06_band_gap_eV": 1.12, "interface_energy_J_per_m2": 1.19, "interface_energy_with_no_reservoir_J_per_m2": 1.38, "values_are": "means over the cells", "cells_without_a_result": 0, "barrier_standard_error_eV": 0.07, "barrier_standard_error_is": "from the 0.14 eV by which such a contact's cells usually scatter", "chemical_potentials_against_the_elements_eV": {"Si": 0.0, "Fe": -0.23, "B": -0.06}, "cells": [{"contact_face": "(100)", "contact_strains_percent": [-2.0, -3.1], "area_angstrom2": 89.7, "formula": "B144Fe45Si109", "electron_barrier_eV": 0.45, "hole_barrier_eV": 0.66, "interface_energy_J_per_m2": 1.32, "rough_electron_barriers_at_the_semiconductors_upper_and_lower_faces_from_the_field_in_its_middle_eV": [0.51, 0.4], "k_mesh": [4, 4, 1], "largest_force_eV_per_angstrom": 0.072, "relaxation_settled": true, "thickest_mixed_layer_angstrom": 0.3, "contact_atoms": 189, "contact_atoms_over_3.6_angstrom_from_the_semiconductors": 120, "structure_from_the_learned_potential": {"lattice_angstrom": [[-1.923, 9.993, 0.0], [-7.693, -6.662, 0.0], [1.221, -2.771, 38.555]], "species": ["B", "B", "B", "B", "B", "B", "Fe", "Fe", "Fe", "Fe", "Fe", "Fe", "B", "B", "B", "B", "B", "B", "B", "B", "B", "B", "B", "B", "B", "B", "B", "B", "B", "B", "B", "B", "B", "B", "B", "B", "Fe", "Fe", "Fe", "Fe", "Fe", "Fe", "Fe", "Si", "Si", "Si", "Si", "Fe", "Si", "Si", "Si", "Si", "Si", "Si", "Si", "Si", "Si", "Si", "Si", "Si", "Si", "Si", "Si", "Si", "Si", "Si", "Si", "Si", "Si", "Si", "Si", "Si", "Si", "Si", "Si", "Si", "Si", "Si", "Si", "Si", "Si", "Si", "Si", "Si", "Si", "Si", "Si", "Si", "Si", "Si", "Si", "Si", "Si", "Si", "Si", "Si", "Si", "Si", "Si", "Si", "Si", "Si", "Si", "Si", "Si", "Si", "Si", "Si", "Si", "Si", "Si", "Si", "Si", "Si", "Si", "Si", "Si", "Si", "Si", "Si", "Si", "Si", "Si", "Si", "Si", "Si", "Si", "Si", "Si", "Si", "Si", "Si", "Si", "Si", "Si", "Si", "Si", "Si", "Si", "Si", "Si", "Si", "Si", "Si", "Si", "Si", "Si", "Si", "Si", "Si", "Fe", "Si", "Si", "Si", "Fe", "Fe", "Fe", "Fe", "Fe", "Fe", "B", "B", "B", "B", "B", "B", "B", "B", "B", "B", "B", "B", "B", "B", "B", "B", "B", "B", "B", "B", "B", "B", "B", "B", "Fe", "Fe", "Fe", "Fe", "Fe", "Fe", "B", "B", "B", "B", "B", "B", "B", "B", "B", "B", "B", "B", "B", "B", "B", "B", "B", "B", "B", "B", "B", "B", "B", "B", "Fe", "Fe", "Fe", "Fe", "Fe", "Fe", "B", "B", "B", "B", "B", "B", "B", "B", "B", "B", "B", "B", "B", "B", "B", "B", "B", "B", "B", "B", "B", "B", "B", "B", "Fe", "Fe", "Fe", "Fe", "Fe", "Fe", "B", "B", "B", "B", "B", "B", "B", "B", "B", "B", "B", "B", "B", "B", "B", "B", "B", "B", "B", "B", "B", "B", "B", "B", "Fe", "Fe", "Fe", "Fe", "Fe", "Fe", "B", "B", "B", "B", "B", "B", "B", "B", "B", "B", "B", "B", "B", "B", "B", "B", "B", "B"], "cartesian_positions_angstrom": [[-5.424, -3.489, -15.847], [-4.442, 7.046, -15.841], [-1.553, 7.595, -15.818], [-6.376, 1.501, -15.792], [-3.496, 2.037, -15.75], [-0.606, 2.618, -15.756], [-4.02, 5.214, -15.148], [-7.084, 4.639, -15.145], [-1.222, 5.77, -15.108], [-6.009, -0.339, -15.102], [-3.169, 0.206, -15.018], [-0.177, 0.82, -14.997], [-5.642, -2.179, -14.372], [-6.629, 2.802, -14.352], [-3.742, 3.329, -14.325], [-2.813, -1.654, -14.296], [-0.85, 3.873, -14.293], [-1.817, 8.928, -14.205], [-5.303, -3.766, -14.012], [-4.37, 6.74, -13.962], [-5.35, 4.009, -13.935], [-1.593, -0.479, -13.858], [-6.322, 1.221, -13.874], [-7.277, -1.589, -13.854], [-1.5, 7.331, -13.856], [-5.636, 5.584, -13.873], [-2.447, 4.527, -13.781], [-3.494, 1.729, -13.736], [-4.409, -1.032, -13.744], [-8.161, 3.461, -13.681], [-7.586, 0.027, -13.691], [-2.746, 6.132, -13.672], [-1.851, 1.142, -13.596], [-0.517, 2.31, -13.504], [-6.554, -4.924, -13.541], [-4.794, 0.542, -13.47], [-3.206, 7.878, -12.888], [-5.128, 2.462, -12.847], [-4.053, -2.755, -12.823], [-7.869, 1.816, -12.796], [-2.277, 2.913, -12.776], [-6.612, -3.13, -12.692], [-0.353, 0.238, -12.513], [-5.604, 4.838, -11.934], [-7.531, -0.932, -11.87], [-5.125, -1.043, -11.774], [-2.198, 5.219, -11.752], [-7.825, 4.384, -11.633], [-7.878, -4.463, -11.275], [-1.731, -0.879, -11.095], [-3.849, 2.003, -11.099], [-4.045, 6.473, -10.939], [-5.408, -3.58, -10.775], [-6.278, 2.819, -10.676], [-9.07, 2.921, -10.45], [-2.043, 3.255, -10.419], [-7.708, 0.968, -10.403], [-3.713, -0.097, -10.248], [-3.876, 6.651, -8.45], [-5.71, -3.324, -8.376], [-5.774, 3.298, -8.344], [-7.713, 0.07, -8.231], [-9.591, 3.322, -8.2], [-1.929, 3.386, -8.124], [-3.863, -0.02, -7.995], [-7.633, -2.186, -7.524], [-3.9, 4.474, -7.5], [-7.66, 4.457, -7.485], [-1.984, 7.758, -7.463], [-3.823, -2.279, -7.454], [-1.895, 1.127, -7.438], [-5.799, 1.147, -7.411], [-7.693, -2.221, -5.104], [-1.923, 7.773, -5.104], [-5.77, 1.11, -5.104], [-7.693, 4.442, -5.104], [-1.923, 1.11, -5.104], [-3.846, 4.442, -5.104], [-3.846, -2.221, -5.104], [-5.77, -1.11, -4.318], [-7.693, 2.221, -4.318], [-3.846, 2.221, -4.318], [-5.77, 5.552, -4.318], [-7.693, -4.442, -4.318], [-1.923, 5.552, -4.318], [-1.923, -1.11, -4.318], [-5.77, -1.11, -1.963], [-7.693, 2.221, -1.963], [-3.846, 2.221, -1.963], [-5.77, 5.552, -1.963], [-7.693, -4.442, -1.963], [-1.923, 5.552, -1.963], [-1.923, -1.11, -1.963], [-3.846, 0.0, -1.178], [-5.77, 3.331, -1.178], [-1.923, 3.331, -1.178], [-3.846, 6.662, -1.178], [-5.77, -3.331, -1.178], [-7.693, 0.0, -1.178], [-1.923, 9.993, -1.178], [-3.846, 0.0, 1.178], [-5.77, 3.331, 1.178], [-1.923, 3.331, 1.178], [-3.846, 6.662, 1.178], [-5.77, -3.331, 1.178], [-7.693, 0.0, 1.178], [-1.923, 9.993, 1.178], [-1.923, 1.11, 1.963], [-3.846, 4.442, 1.963], [-7.693, -2.221, 1.963], [-1.923, 7.773, 1.963], [-3.846, -2.221, 1.963], [-5.77, 1.11, 1.963], [-7.693, 4.442, 1.963], [-1.923, 1.11, 4.318], [-3.846, 4.442, 4.318], [-7.693, -2.221, 4.318], [-1.923, 7.773, 4.318], [-3.846, -2.221, 4.318], [-5.77, 1.11, 4.318], [-7.693, 4.442, 4.318], [-7.693, -4.442, 5.104], [-1.923, 5.552, 5.104], [-5.77, -1.11, 5.104], [-7.693, 2.221, 5.104], [-1.923, -1.11, 5.104], [-3.846, 2.221, 5.104], [-5.77, 5.552, 5.104], [-7.696, 2.214, 7.411], [-1.907, 5.502, 7.439], [-5.811, -1.119, 7.51], [-3.815, 2.282, 7.487], [-5.854, 5.627, 7.463], [-7.692, -4.413, 7.471], [-5.8, 3.396, 8.108], [-1.927, -1.109, 7.492], [-3.84, 6.593, 8.148], [-9.564, 3.361, 8.187], [-3.902, 0.071, 8.305], [-7.738, 0.008, 8.302], [-1.867, 3.311, 8.393], [-5.863, -3.296, 8.436], [-6.121, 3.297, 10.388], [-2.726, -0.195, 10.339], [-3.754, 6.218, 10.436], [-5.343, 0.639, 10.522], [-9.027, 3.336, 10.464], [-8.165, -0.672, 10.535], [-1.891, 3.272, 10.868], [-5.907, -2.806, 10.865], [-7.482, 1.516, 11.029], [-3.622, -2.4, 11.128], [-4.047, 2.57, 11.234], [-2.202, 7.873, 11.203], [-6.511, -0.771, 12.043], [-2.124, 5.298, 12.018], [-7.498, 4.063, 12.007], [-4.826, 4.685, 12.07], [-1.177, 0.094, 12.004], [-3.839, -0.271, 12.232], [-1.299, 2.033, 12.616], [-6.102, -4.094, 12.618], [-7.04, 0.898, 12.917], [-7.384, -5.315, 12.796], [-1.612, 3.654, 12.958], [-5.182, 6.483, 12.945], [-6.4, -2.488, 12.964], [-7.393, 2.484, 13.013], [-4.164, 1.519, 13.051], [-2.271, 7.003, 13.092], [-8.324, -0.288, 13.072], [-4.482, 3.098, 13.176], [-6.428, 5.29, 13.12], [-2.595, 8.596, 13.131], [-3.553, -1.928, 13.16], [-2.542, 0.873, 13.203], [-3.591, 5.843, 13.223], [-5.417, 0.315, 13.272], [-8.022, -1.869, 13.468], [-9.014, 3.155, 13.537], [-6.11, 3.698, 13.605], [-3.222, 4.261, 13.61], [-5.162, -1.305, 13.627], [-2.278, -0.742, 13.653], [-7.677, -3.725, 14.194], [-8.57, 1.278, 14.372], [-4.86, -3.17, 14.359], [-5.815, 1.842, 14.404], [-2.759, 2.433, 14.38], [-3.867, 7.387, 14.421], [-7.322, -5.563, 14.95], [-8.274, -0.57, 15.043], [-6.391, 4.994, 15.04], [-2.481, 0.569, 15.079], [-5.402, 0.005, 15.121], [-3.493, 5.553, 15.098], [-8.944, 2.879, 15.409], [-7.97, -2.153, 15.383], [-2.214, -1.01, 15.476], [-3.158, 3.986, 15.472], [-5.115, -1.583, 15.464], [-6.065, 3.44, 15.459], [-6.099, -4.367, 15.434], [-7.029, 0.646, 15.516], [-1.192, 1.763, 15.454], [-2.202, 6.77, 15.459], [-4.116, 1.236, 15.473], [-5.134, 6.201, 15.494], [-7.332, 2.237, 15.932], [-6.374, -2.778, 15.902], [-2.513, 8.336, 15.924], [-1.535, 3.345, 15.907], [-3.492, -2.211, 15.935], [-4.437, 2.793, 15.928], [-7.698, 4.086, 16.614], [-6.737, -0.922, 16.62], [-0.936, 0.203, 16.614], [-1.892, 5.203, 16.604], [-3.842, -0.345, 16.62], [-4.802, 4.639, 16.624], [-6.134, -4.055, 17.304], [-7.085, 0.942, 17.354], [-1.29, 2.06, 17.312], [-2.264, 7.053, 17.334], [-4.188, 1.505, 17.339], [-5.166, 6.496, 17.346], [-7.386, 2.524, 17.762], [-6.421, -2.484, 17.756], [-2.569, 8.629, 17.76], [-1.607, 3.632, 17.748], [-3.534, -1.914, 17.766], [-4.496, 3.079, 17.771], [-7.377, -5.252, 17.767], [-8.344, -0.256, 17.773], [-2.559, 0.859, 17.759], [-3.526, 5.854, 17.759], [-5.458, 0.298, 17.766], [-6.432, 5.297, 17.76], [-9.006, 3.162, 18.206], [-8.04, -1.835, 18.202], [-2.266, -0.72, 18.207], [-3.228, 4.277, 18.201], [-5.16, -1.28, 18.205], [-6.121, 3.721, 18.202], [-7.687, -3.69, 18.906], [-8.645, 1.304, 18.916], [-2.866, 2.422, 18.908], [-3.833, 7.412, 18.914], [-5.763, 1.86, 18.91], [-4.799, -3.135, 18.91], [-7.326, -5.549, 19.612], [-8.291, -0.547, 19.623], [-2.511, 0.558, 19.613], [-3.473, 5.561, 19.617], [-5.401, 0.004, 19.617], [-6.367, 5.001, 19.61], [-8.953, 2.866, 20.056], [-7.979, -2.124, 20.05], [-2.203, -1.019, 20.06], [-3.166, 3.985, 20.054], [-5.097, -1.572, 20.057], [-6.06, 3.426, 20.052], [-6.063, -4.349, 20.052], [-7.021, 0.644, 20.065], [-1.246, 1.749, 20.065], [-2.212, 6.76, 20.077], [-4.129, 1.2, 20.05], [-5.095, 6.196, 20.059], [-7.336, 2.223, 20.475], [-6.362, -2.773, 20.479], [-2.514, 8.328, 20.524], [-1.547, 3.337, 20.466], [-3.472, -2.218, 20.489], [-4.436, 2.777, 20.471], [-7.686, 4.08, 21.186], [-6.728, -0.928, 21.204], [-0.947, 0.179, 21.206], [-1.902, 5.197, 21.219], [-3.831, -0.364, 21.196], [-4.788, 4.623, 21.201], [-6.12, -4.063, 21.891], [-7.088, 0.933, 21.893], [-1.297, 2.034, 21.89], [-2.268, 7.053, 21.939], [-4.184, 1.485, 21.887], [-5.15, 6.494, 21.897], [-7.414, 2.528, 22.321], [-6.407, -2.49, 22.338], [-2.561, 8.628, 22.421], [-1.584, 3.624, 22.307], [-3.532, -1.918, 22.349], [-4.487, 3.045, 22.341], [-7.374, -5.272, 22.408], [-8.338, -0.247, 22.45], [-2.559, 0.826, 22.386], [-3.542, 5.86, 22.392], [-5.461, 0.291, 22.351], [-6.419, 5.313, 22.336]]}, "structure_relaxed_in_r2scan": {"lattice_angstrom": [[-1.923, 9.993, 0.0], [-7.693, -6.662, 0.0], [1.244, -2.714, 38.499]], "species": ["B", "B", "B", "B", "B", "B", "Fe", "Fe", "Fe", "Fe", "Fe", "Fe", "B", "B", "B", "B", "B", "B", "B", "B", "B", "B", "B", "B", "B", "B", "B", "B", "B", "B", "B", "B", "B", "B", "B", "B", "Fe", "Fe", "Fe", "Fe", "Fe", "Fe", "Fe", "Si", "Si", "Si", "Si", "Fe", "Si", "Si", "Si", "Si", "Si", "Si", "Si", "Si", "Si", "Si", "Si", "Si", "Si", "Si", "Si", "Si", "Si", "Si", "Si", "Si", "Si", "Si", "Si", "Si", "Si", "Si", "Si", "Si", "Si", "Si", "Si", "Si", "Si", "Si", "Si", "Si", "Si", "Si", "Si", "Si", "Si", "Si", "Si", "Si", "Si", "Si", "Si", "Si", "Si", "Si", "Si", "Si", "Si", "Si", "Si", "Si", "Si", "Si", "Si", "Si", "Si", "Si", "Si", "Si", "Si", "Si", "Si", "Si", "Si", "Si", "Si", "Si", "Si", "Si", "Si", "Si", "Si", "Si", "Si", "Si", "Si", "Si", "Si", "Si", "Si", "Si", "Si", "Si", "Si", "Si", "Si", "Si", "Si", "Si", "Si", "Si", "Si", "Si", "Si", "Si", "Si", "Si", "Fe", "Si", "Si", "Si", "Fe", "Fe", "Fe", "Fe", "Fe", "Fe", "B", "B", "B", "B", "B", "B", "B", "B", "B", "B", "B", "B", "B", "B", "B", "B", "B", "B", "B", "B", "B", "B", "B", "B", "Fe", "Fe", "Fe", "Fe", "Fe", "Fe", "B", "B", "B", "B", "B", "B", "B", "B", "B", "B", "B", "B", "B", "B", "B", "B", "B", "B", "B", "B", "B", "B", "B", "B", "Fe", "Fe", "Fe", "Fe", "Fe", "Fe", "B", "B", "B", "B", "B", "B", "B", "B", "B", "B", "B", "B", "B", "B", "B", "B", "B", "B", "B", "B", "B", "B", "B", "B", "Fe", "Fe", "Fe", "Fe", "Fe", "Fe", "B", "B", "B", "B", "B", "B", "B", "B", "B", "B", "B", "B", "B", "B", "B", "B", "B", "B", "B", "B", "B", "B", "B", "B", "Fe", "Fe", "Fe", "Fe", "Fe", "Fe", "B", "B", "B", "B", "B", "B", "B", "B", "B", "B", "B", "B", "B", "B", "B", "B", "B", "B"], "cartesian_positions_angstrom": [[-5.48, -3.472, -15.846], [-4.51, 7.066, -15.839], [-1.623, 7.62, -15.804], [-6.44, 1.518, -15.791], [-3.557, 2.06, -15.77], [-0.666, 2.636, -15.778], [-4.131, 5.24, -15.148], [-7.122, 4.672, -15.153], [-1.265, 5.804, -15.097], [-6.096, -0.314, -15.108], [-3.217, 0.236, -15.036], [-0.2, 0.852, -15.032], [-5.712, -2.158, -14.321], [-6.681, 2.838, -14.3], [-3.82, 3.362, -14.301], [-2.887, -1.607, -14.25], [-0.921, 3.874, -14.219], [-1.886, 8.946, -14.2], [-5.385, -3.771, -13.948], [-4.459, 6.768, -13.932], [-5.411, 4.064, -13.866], [-1.657, -0.438, -13.813], [-6.385, 1.233, -13.832], [-7.356, -1.552, -13.827], [-1.567, 7.333, -13.778], [-5.71, 5.612, -13.808], [-2.525, 4.593, -13.769], [-3.564, 1.727, -13.709], [-4.479, -0.969, -13.773], [-8.234, 3.485, -13.717], [-7.646, 0.054, -13.645], [-2.824, 6.166, -13.648], [-1.935, 1.164, -13.526], [-0.607, 2.286, -13.352], [-6.637, -4.922, -13.498], [-4.861, 0.577, -13.496], [-3.288, 7.906, -12.861], [-5.177, 2.495, -12.825], [-4.166, -2.663, -12.858], [-7.948, 1.865, -12.824], [-2.417, 2.961, -12.808], [-6.749, -3.127, -12.725], [-0.36, 0.292, -12.537], [-5.585, 4.872, -11.881], [-7.537, -1.009, -11.817], [-5.125, -0.917, -11.802], [-2.199, 5.166, -11.737], [-7.796, 4.382, -11.627], [-7.842, -4.542, -11.177], [-1.741, -0.817, -11.099], [-3.824, 2.084, -11.083], [-3.979, 6.481, -10.934], [-5.502, -3.528, -10.819], [-6.328, 2.795, -10.671], [-9.034, 2.852, -10.526], [-1.991, 3.234, -10.372], [-7.685, 0.911, -10.396], [-3.715, -0.026, -10.255], [-3.878, 6.651, -8.447], [-5.731, -3.328, -8.389], [-5.776, 3.299, -8.357], [-7.731, 0.051, -8.201], [-9.607, 3.308, -8.244], [-1.944, 3.405, -8.093], [-3.882, -0.018, -7.993], [-7.64, -2.202, -7.502], [-3.914, 4.48, -7.486], [-7.674, 4.447, -7.499], [-1.994, 7.758, -7.461], [-3.83, -2.283, -7.462], [-1.905, 1.13, -7.448], [-5.814, 1.149, -7.412], [-7.693, -2.221, -5.104], [-1.923, 7.773, -5.104], [-5.77, 1.11, -5.104], [-7.693, 4.442, -5.104], [-1.923, 1.11, -5.104], [-3.846, 4.442, -5.104], [-3.846, -2.221, -5.104], [-5.77, -1.11, -4.318], [-7.693, 2.221, -4.318], [-3.846, 2.221, -4.318], [-5.77, 5.552, -4.318], [-7.693, -4.442, -4.318], [-1.923, 5.552, -4.318], [-1.923, -1.11, -4.318], [-5.77, -1.11, -1.963], [-7.693, 2.221, -1.963], [-3.846, 2.221, -1.963], [-5.77, 5.552, -1.963], [-7.693, -4.442, -1.963], [-1.923, 5.552, -1.963], [-1.923, -1.11, -1.963], [-3.846, 0.0, -1.178], [-5.77, 3.331, -1.178], [-1.923, 3.331, -1.178], [-3.846, 6.662, -1.178], [-5.77, -3.331, -1.178], [-7.693, 0.0, -1.178], [-1.923, 9.993, -1.178], [-3.846, 0.0, 1.178], [-5.77, 3.331, 1.178], [-1.923, 3.331, 1.178], [-3.846, 6.662, 1.178], [-5.77, -3.331, 1.178], [-7.693, 0.0, 1.178], [-1.923, 9.993, 1.178], [-1.923, 1.11, 1.963], [-3.846, 4.442, 1.963], [-7.693, -2.221, 1.963], [-1.923, 7.773, 1.963], [-3.846, -2.221, 1.963], [-5.77, 1.11, 1.963], [-7.693, 4.442, 1.963], [-1.923, 1.11, 4.318], [-3.846, 4.442, 4.318], [-7.693, -2.221, 4.318], [-1.923, 7.773, 4.318], [-3.846, -2.221, 4.318], [-5.77, 1.11, 4.318], [-7.693, 4.442, 4.318], [-7.693, -4.442, 5.104], [-1.923, 5.552, 5.104], [-5.77, -1.11, 5.104], [-7.693, 2.221, 5.104], [-1.923, -1.11, 5.104], [-3.846, 2.221, 5.104], [-5.77, 5.552, 5.104], [-7.693, 2.201, 7.421], [-1.913, 5.488, 7.431], [-5.784, -1.106, 7.522], [-3.806, 2.263, 7.488], [-5.845, 5.598, 7.481], [-7.674, -4.407, 7.467], [-5.796, 3.356, 8.156], [-1.881, -1.127, 7.45], [-3.835, 6.593, 8.164], [-9.546, 3.37, 8.198], [-3.805, 0.029, 8.234], [-7.748, -0.009, 8.281], [-1.86, 3.302, 8.377], [-5.85, -3.285, 8.443], [-6.201, 3.324, 10.44], [-2.793, -0.124, 10.35], [-3.769, 6.319, 10.474], [-5.44, 0.8, 10.581], [-9.061, 3.457, 10.491], [-8.186, -0.694, 10.519], [-1.918, 3.362, 10.856], [-5.99, -2.683, 10.855], [-7.591, 1.54, 11.102], [-3.703, -2.294, 11.122], [-4.092, 2.739, 11.208], [-2.316, 8.059, 11.167], [-6.533, -0.679, 12.077], [-2.161, 5.341, 12.02], [-7.568, 4.135, 12.056], [-4.836, 4.778, 12.122], [-1.255, 0.204, 11.997], [-3.893, -0.206, 12.247], [-1.357, 2.14, 12.635], [-6.163, -3.991, 12.619], [-7.053, 0.999, 12.973], [-7.448, -5.216, 12.639], [-1.634, 3.73, 12.977], [-5.221, 6.574, 12.946], [-6.468, -2.407, 12.965], [-7.423, 2.574, 13.059], [-4.21, 1.612, 13.004], [-2.324, 7.105, 13.047], [-8.392, -0.027, 12.627], [-4.53, 3.174, 13.182], [-6.485, 5.398, 13.073], [-2.649, 8.691, 13.119], [-3.586, -1.858, 13.166], [-2.608, 0.985, 13.182], [-3.617, 5.947, 13.204], [-5.446, 0.411, 13.273], [-8.08, -1.71, 13.408], [-9.065, 3.264, 13.511], [-6.145, 3.798, 13.592], [-3.26, 4.349, 13.579], [-5.196, -1.225, 13.598], [-2.33, -0.649, 13.619], [-7.712, -3.638, 14.179], [-8.657, 1.355, 14.377], [-4.879, -3.077, 14.36], [-5.805, 1.938, 14.423], [-2.874, 2.514, 14.395], [-3.888, 7.486, 14.422], [-7.373, -5.459, 14.997], [-8.322, -0.454, 15.108], [-6.423, 5.095, 15.057], [-2.538, 0.67, 15.088], [-5.438, 0.107, 15.146], [-3.535, 5.659, 15.112], [-8.993, 2.976, 15.345], [-8.025, -2.026, 15.268], [-2.254, -0.906, 15.441], [-3.204, 4.094, 15.427], [-5.161, -1.485, 15.427], [-6.106, 3.542, 15.427], [-6.135, -4.283, 15.392], [-7.077, 0.735, 15.463], [-1.252, 1.852, 15.409], [-2.238, 6.849, 15.433], [-4.156, 1.317, 15.489], [-5.171, 6.297, 15.471], [-7.378, 2.336, 15.877], [-6.438, -2.679, 15.832], [-2.552, 8.437, 15.885], [-1.568, 3.452, 15.836], [-3.537, -2.112, 15.892], [-4.474, 2.897, 15.896], [-7.738, 4.183, 16.624], [-6.772, -0.817, 16.629], [-0.983, 0.303, 16.625], [-1.948, 5.298, 16.621], [-3.878, -0.255, 16.633], [-4.842, 4.741, 16.63], [-6.179, -3.97, 17.307], [-7.123, 1.023, 17.363], [-1.327, 2.145, 17.317], [-2.305, 7.137, 17.352], [-4.225, 1.588, 17.365], [-5.204, 6.581, 17.355], [-7.428, 2.604, 17.712], [-6.468, -2.399, 17.703], [-2.612, 8.713, 17.718], [-1.642, 3.716, 17.7], [-3.577, -1.83, 17.734], [-4.534, 3.168, 17.734], [-7.421, -5.166, 17.755], [-8.387, -0.167, 17.757], [-2.597, 0.948, 17.756], [-3.569, 5.945, 17.75], [-5.504, 0.387, 17.759], [-6.48, 5.385, 17.742], [-9.044, 3.244, 18.153], [-8.08, -1.752, 18.15], [-2.3, -0.637, 18.162], [-3.261, 4.361, 18.153], [-5.202, -1.197, 18.155], [-6.164, 3.804, 18.15], [-7.726, -3.597, 18.884], [-8.686, 1.394, 18.897], [-2.906, 2.513, 18.888], [-3.88, 7.503, 18.896], [-5.799, 1.954, 18.892], [-4.841, -3.042, 18.884], [-7.371, -5.448, 19.621], [-8.334, -0.449, 19.63], [-2.549, 0.658, 19.624], [-3.516, 5.661, 19.628], [-5.447, 0.103, 19.624], [-6.416, 5.104, 19.613], [-8.996, 2.962, 20.022], [-8.026, -2.032, 20.015], [-2.243, -0.926, 20.037], [-3.21, 4.078, 20.017], [-5.144, -1.481, 20.024], [-6.11, 3.522, 20.01], [-6.11, -4.248, 20.05], [-7.068, 0.746, 20.059], [-1.287, 1.851, 20.071], [-2.255, 6.856, 20.072], [-4.173, 1.296, 20.045], [-5.142, 6.292, 20.048], [-7.378, 2.325, 20.418], [-6.413, -2.67, 20.427], [-2.551, 8.423, 20.473], [-1.591, 3.441, 20.42], [-3.518, -2.12, 20.437], [-4.483, 2.879, 20.41], [-7.726, 4.17, 21.138], [-6.769, -0.832, 21.158], [-0.985, 0.267, 21.16], [-1.948, 5.283, 21.179], [-3.877, -0.278, 21.149], [-4.834, 4.719, 21.156], [-6.169, -3.983, 21.901], [-7.127, 1.018, 21.888], [-1.332, 2.114, 21.914], [-2.304, 7.136, 21.939], [-4.227, 1.563, 21.891], [-5.19, 6.578, 21.906], [-7.444, 2.629, 22.289], [-6.46, -2.392, 22.315], [-2.594, 8.721, 22.407], [-1.634, 3.711, 22.303], [-3.574, -1.832, 22.326], [-4.536, 3.143, 22.287], [-7.412, -5.198, 22.433], [-8.384, -0.174, 22.435], [-2.605, 0.904, 22.38], [-3.582, 5.935, 22.375], [-5.502, 0.363, 22.346], [-6.463, 5.383, 22.342]]}}, {"contact_face": "(110)", "contact_strains_percent": [2.6, -3.8], "area_angstrom2": 102.5, "formula": "B169Fe53Si133", "electron_barrier_eV": 0.65, "hole_barrier_eV": 0.46, "interface_energy_J_per_m2": 1.25, "rough_electron_barriers_at_the_semiconductors_upper_and_lower_faces_from_the_field_in_its_middle_eV": [0.54, 0.77], "k_mesh": [4, 2, 1], "largest_force_eV_per_angstrom": 0.114, "relaxation_settled": true, "thickest_mixed_layer_angstrom": 1.0, "contact_atoms": 222, "contact_atoms_over_3.6_angstrom_from_the_semiconductors": 138, "structure_from_the_learned_potential": {"lattice_angstrom": [[0.0, 6.662, 0.0], [-15.386, 0.0, 0.0], [-5.636, 0.357, 41.203]], "species": ["B", "B", "B", "B", "B", "B", "B", "B", "B", "B", "B", "B", "B", "B", "B", "B", "B", "B", "B", "B", "B", "B", "B", "B", "B", "B", "B", "B", "B", "B", "B", "B", "B", "B", "B", "Fe", "Fe", "Fe", "Fe", "Fe", "Fe", "Fe", "Fe", "Fe", "Fe", "B", "B", "B", "B", "B", "Si", "Si", "Si", "Si", "Si", "Si", "Fe", "Fe", "Si", "Si", "Si", "Si", "Si", "Si", "Si", "Si", "Si", "Si", "Si", "Si", "Si", "Si", "Si", "Si", "Si", "Si", "Si", "Si", "Si", "Si", "Si", "Si", "Si", "Si", "Si", "Si", "Si", "Si", "Si", "Si", "Si", "Si", "Si", "Si", "Si", "Si", "Si", "Si", "Si", "Si", "Si", "Si", "Si", "Si", "Si", "Si", "Si", "Si", "Si", "Si", "Si", "Si", "Si", "Si", "Si", "Si", "Si", "Si", "Si", "Si", "Si", "Si", "Si", "Si", "Si", "Si", "Si", "Si", "Si", "Si", "Si", "Si", "Si", "Si", "Si", "Si", "Si", "Si", "Si", "Si", "Si", "Si", "Si", "Si", "Si", "Si", "Si", "Si", "Si", "Si", "Si", "Si", "Si", "Si", "Si", "Si", "Si", "Si", "Si", "Si", "Si", "Si", "Si", "Si", "Si", "Si", "Si", "Si", "Si", "Si", "Si", "Si", "Si", "Si", "Si", "Si", "Si", "Fe", "Si", "Si", "Si", "Si", "Si", "Si", "Si", "Si", "B", "B", "B", "B", "B", "Fe", "Fe", "B", "Fe", "Fe", "Fe", "Fe", "Fe", "B", "Fe", "Fe", "Fe", "B", "B", "B", "B", "B", "B", "B", "B", "B", "B", "B", "B", "B", "B", "B", "B", "B", "B", "B", "B", "B", "B", "B", "B", "B", "B", "B", "B", "B", "B", "B", "B", "B", "B", "B", "B", "B", "Fe", "Fe", "Fe", "Fe", "Fe", "Fe", "Fe", "Fe", "Fe", "Fe", "B", "B", "B", "B", "B", "B", "B", "B", "B", "B", "B", "B", "B", "B", "B", "B", "B", "B", "B", "B", "B", "B", "B", "B", "B", "B", "B", "B", "B", "B", "B", "B", "B", "B", "B", "B", "B", "B", "B", "B", "Fe", "Fe", "Fe", "Fe", "Fe", "Fe", "Fe", "Fe", "Fe", "Fe", "B", "B", "B", "B", "B", "B", "B", "B", "B", "B", "B", "B", "B", "B", "B", "B", "B", "B", "B", "B", "B", "B", "B", "B", "B", "B", "B", "B", "B", "B", "B", "B", "B", "B", "B", "B", "B", "B", "B", "B", "Fe", "Fe", "Fe", "Fe", "Fe", "Fe", "Fe", "Fe", "Fe", "Fe", "B", "B", "B", "B", "B"], "cartesian_positions_angstrom": [[-5.507, 5.511, -15.461], [-14.704, 5.51, -15.443], [-2.419, 5.52, -15.378], [-11.628, 5.52, -15.372], [-8.579, 5.516, -15.366], [-2.436, 4.067, -14.564], [-11.642, 4.056, -14.521], [-8.591, 4.056, -14.528], [-5.53, 4.163, -14.485], [-14.685, 4.193, -14.42], [-7.06, 1.149, -14.46], [-3.987, 1.162, -14.44], [-13.188, 1.147, -14.386], [-10.11, 1.216, -14.416], [-0.842, 1.16, -14.361], [-7.044, 3.107, -14.24], [-4.021, 3.128, -14.204], [-13.189, 3.113, -14.154], [-0.853, 3.139, -14.152], [-10.112, 3.118, -14.175], [-11.598, 0.261, -14.147], [-2.401, 0.213, -14.113], [-8.64, 0.222, -14.107], [-5.522, 0.134, -14.069], [-14.683, 0.085, -14.01], [-11.544, 5.431, -13.46], [-8.564, 5.401, -13.385], [-2.424, 5.399, -13.309], [-5.541, 5.47, -13.017], [-7.094, 2.081, -12.878], [-4.02, 2.137, -12.845], [-14.677, 5.513, -12.811], [-13.19, 2.081, -12.763], [-10.14, 2.156, -12.8], [-0.882, 2.178, -12.749], [-2.533, 3.506, -12.766], [-7.178, 0.134, -12.678], [-8.475, 3.496, -12.677], [-0.961, 0.093, -12.647], [-3.851, 0.171, -12.658], [-12.938, 0.104, -12.649], [-10.163, 0.13, -12.675], [-11.731, 3.549, -12.65], [-14.611, 3.489, -12.627], [-5.696, 3.526, -12.635], [-0.935, 4.767, -12.316], [-3.963, 4.912, -12.271], [-7.144, 4.957, -12.217], [-13.318, 4.96, -11.704], [-11.512, 5.302, -11.699], [-5.559, 1.334, -11.626], [-2.392, 1.569, -11.472], [-8.647, 1.647, -11.465], [-11.606, 1.687, -11.421], [-14.905, 1.679, -11.282], [-9.754, 4.457, -10.958], [-1.111, 3.35, -10.766], [-14.513, 6.32, -10.662], [-8.135, 6.234, -10.586], [-3.262, 3.835, -10.557], [-1.214, 5.63, -10.42], [-3.499, 6.283, -10.428], [-5.441, 3.17, -10.325], [-12.342, 6.497, -10.258], [-14.427, 4.036, -10.193], [-9.677, 3.434, -8.538], [-1.726, 3.275, -8.437], [-15.273, 6.598, -8.42], [-7.702, 6.637, -8.291], [-13.467, 3.34, -8.188], [-3.842, 6.657, -8.167], [-11.535, 6.658, -8.099], [-5.805, 3.371, -8.077], [-9.595, 1.204, -7.564], [-1.833, 1.081, -7.512], [-3.747, 4.394, -7.465], [-7.794, 4.445, -7.465], [-5.792, 1.101, -7.465], [-11.522, 4.422, -7.453], [-13.476, 1.118, -7.44], [-15.361, 4.465, -7.383], [-5.77, 1.11, -5.104], [-7.693, 4.442, -5.104], [-1.923, 1.11, -5.104], [-3.846, 4.442, -5.104], [-13.462, 1.11, -5.104], [0.0, 4.442, -5.104], [-9.616, 1.11, -5.104], [-11.539, 4.442, -5.104], [-3.846, 2.221, -4.318], [-5.77, 5.552, -4.318], [0.0, 2.221, -4.318], [-1.923, 5.552, -4.318], [-11.539, 2.221, -4.318], [-13.462, 5.552, -4.318], [-7.693, 2.221, -4.318], [-9.616, 5.552, -4.318], [-3.846, 2.221, -1.963], [-5.77, 5.552, -1.963], [0.0, 2.221, -1.963], [-1.923, 5.552, -1.963], [-11.539, 2.221, -1.963], [-13.462, 5.552, -1.963], [-7.693, 2.221, -1.963], [-9.616, 5.552, -1.963], [-1.923, 3.331, -1.178], [-3.846, 0.0, -1.178], [-13.462, 3.331, -1.178], [0.0, 6.662, -1.178], [-9.616, 3.331, -1.178], [-11.539, 6.662, -1.178], [-5.77, 3.331, -1.178], [-7.693, 6.662, -1.178], [-1.923, 3.331, 1.178], [-3.846, 6.662, 1.178], [-13.462, 3.331, 1.178], [0.0, 6.662, 1.178], [-9.616, 3.331, 1.178], [-11.539, 6.662, 1.178], [-5.77, 3.331, 1.178], [-7.693, 6.662, 1.178], [0.0, 4.442, 1.963], [-1.923, 1.11, 1.963], [-11.539, 4.442, 1.963], [-13.462, 1.11, 1.963], [-7.693, 4.442, 1.963], [-9.616, 1.11, 1.963], [-3.846, 4.442, 1.963], [-5.77, 1.11, 1.963], [0.0, 4.442, 4.318], [-1.923, 1.11, 4.318], [-11.539, 4.442, 4.318], [-13.462, 1.11, 4.318], [-7.693, 4.442, 4.318], [-9.616, 1.11, 4.318], [-3.846, 4.442, 4.318], [-5.77, 1.11, 4.318], [-13.462, 5.552, 5.104], [0.0, 2.221, 5.104], [-9.616, 5.552, 5.104], [-11.539, 2.221, 5.104], [-5.77, 5.552, 5.104], [-7.693, 2.221, 5.104], [-1.923, 5.552, 5.104], [-3.846, 2.221, 5.104], [-7.707, 2.179, 7.437], [-3.826, 2.221, 7.445], [-1.909, 5.554, 7.449], [-0.012, 2.233, 7.461], [-5.754, 5.537, 7.466], [-13.471, 5.571, 7.473], [-11.575, 2.223, 7.473], [-9.618, 5.56, 7.494], [-5.785, 3.284, 8.165], [-9.62, 3.307, 8.198], [-3.82, 6.666, 8.216], [-0.012, 0.021, 8.262], [-13.499, 3.357, 8.274], [-1.922, 3.35, 8.269], [-7.66, 6.642, 8.296], [-11.557, 0.012, 8.308], [-5.792, 3.227, 10.485], [-9.618, 3.281, 10.531], [-3.791, 6.653, 10.56], [-0.051, 0.05, 10.625], [-13.562, 3.378, 10.646], [-1.935, 3.364, 10.638], [-7.68, 0.009, 10.702], [-11.59, 0.034, 10.701], [-3.94, 4.418, 11.233], [-7.66, 4.399, 11.267], [-11.536, 4.397, 11.266], [-9.623, 1.085, 11.444], [-5.653, 1.049, 11.432], [-13.563, 1.173, 11.458], [-1.946, 1.175, 11.455], [-0.08, 4.548, 11.519], [-6.588, 6.135, 13.135], [-4.935, 4.395, 13.365], [-11.245, 3.962, 13.525], [-7.967, 4.133, 13.541], [-5.179, 1.41, 13.745], [-9.396, 0.896, 13.783], [-14.06, 1.463, 13.757], [-1.921, 1.584, 13.8], [-0.275, 4.875, 13.917], [-9.66, 4.763, 14.617], [-11.081, 1.599, 14.704], [-3.422, 4.738, 14.68], [-12.656, 4.764, 14.744], [-6.517, 4.916, 14.777], [-3.677, 2.86, 14.928], [-0.231, 2.802, 14.919], [-6.685, 0.751, 14.906], [-2.058, 6.157, 14.938], [-9.526, 2.882, 14.987], [-11.096, 6.133, 15.018], [-14.018, 6.182, 14.998], [-6.48, 2.922, 15.002], [-0.336, 0.745, 14.92], [-4.844, 6.113, 15.001], [-8.224, 6.08, 15.024], [-12.674, 2.864, 15.067], [-3.47, 0.908, 15.027], [-12.588, 0.886, 15.112], [-1.892, 4.132, 15.212], [-14.188, 4.249, 15.503], [-5.015, 4.249, 15.754], [-11.111, 4.231, 15.794], [-8.045, 4.231, 15.79], [-1.878, 2.835, 16.304], [-11.076, 2.667, 16.373], [-8.048, 2.686, 16.394], [-14.238, 2.81, 16.412], [-0.364, 6.513, 16.399], [-5.016, 2.732, 16.435], [-6.544, 6.578, 16.456], [-3.428, 6.577, 16.491], [-12.661, 6.568, 16.554], [-9.588, 6.596, 16.56], [-6.534, 1.757, 16.664], [-0.369, 1.791, 16.636], [-3.434, 1.833, 16.694], [-9.551, 1.767, 16.753], [-1.89, 5.493, 16.717], [-12.704, 1.83, 16.806], [-14.212, 5.563, 16.8], [-8.092, 5.627, 16.896], [-11.1, 5.631, 16.905], [-4.973, 5.639, 16.88], [-11.111, 4.13, 17.677], [-8.05, 4.127, 17.675], [-4.986, 4.145, 17.666], [-14.216, 4.147, 17.716], [-1.904, 4.133, 17.715], [-9.592, 0.818, 18.098], [-12.666, 0.827, 18.12], [-0.373, 0.808, 17.992], [-3.432, 0.825, 18.045], [-6.516, 0.827, 18.059], [-8.037, 2.239, 18.38], [-11.123, 2.247, 18.375], [-14.23, 2.236, 18.348], [-1.903, 2.238, 18.296], [-4.971, 2.234, 18.366], [-9.586, 5.557, 18.403], [-12.682, 5.558, 18.374], [-0.38, 5.548, 18.316], [-3.42, 5.557, 18.35], [-6.518, 5.575, 18.359], [-9.581, 3.624, 18.569], [-12.664, 3.622, 18.556], [-0.369, 3.626, 18.557], [-3.443, 3.63, 18.554], [-6.513, 3.638, 18.563], [-8.05, 0.329, 19.027], [-11.128, 0.331, 19.041], [-14.228, 0.328, 18.997], [-1.901, 0.331, 18.969], [-4.975, 0.33, 19.001], [-8.047, 5.544, 19.858], [-11.133, 5.53, 19.845], [-14.222, 5.535, 19.818], [-1.898, 5.544, 19.818], [-4.965, 5.546, 19.835], [-9.587, 2.656, 19.946], [-12.672, 2.654, 19.933], [-0.369, 2.646, 19.922], [-3.447, 2.65, 19.925], [-6.51, 2.658, 19.937], [-9.589, 4.581, 20.186], [-12.674, 4.582, 20.172], [-0.37, 4.586, 20.158], [-3.438, 4.585, 20.164], [-6.509, 4.588, 20.173], [-8.045, 1.704, 20.277], [-11.126, 1.71, 20.277], [-14.216, 1.698, 20.251], [-1.904, 1.692, 20.223], [-4.977, 1.697, 20.265], [-8.046, 0.251, 21.097], [-11.132, 0.248, 21.08], [-14.22, 0.246, 21.068], [-1.902, 0.252, 21.069], [-4.975, 0.246, 21.088], [-9.588, 3.605, 21.538], [-12.674, 3.602, 21.525], [-0.366, 3.6, 21.514], [-3.438, 3.602, 21.52], [-6.507, 3.604, 21.532], [-8.041, 5.009, 21.784], [-11.133, 5.007, 21.771], [-14.22, 5.005, 21.744], [-1.9, 5.008, 21.742], [-4.972, 5.007, 21.772], [-9.587, 1.674, 21.772], [-12.679, 1.672, 21.754], [-0.372, 1.673, 21.744], [-3.439, 1.674, 21.753], [-6.505, 1.677, 21.775], [-9.59, 6.407, 21.984], [-12.676, 6.405, 21.967], [-0.366, 6.409, 21.973], [-3.434, 6.409, 21.98], [-6.506, 6.411, 21.997], [-8.047, 3.106, 22.443], [-11.136, 3.098, 22.443], [-14.218, 3.1, 22.427], [-1.904, 3.105, 22.423], [-4.973, 3.099, 22.442], [-8.045, 1.662, 23.269], [-11.136, 1.644, 23.257], [-14.219, 1.647, 23.241], [-1.898, 1.655, 23.24], [-4.965, 1.659, 23.29], [-9.59, 5.425, 23.341], [-12.684, 5.429, 23.328], [-0.367, 5.428, 23.336], [-3.433, 5.428, 23.342], [-6.512, 5.427, 23.357], [-9.588, 0.705, 23.581], [-12.685, 0.696, 23.566], [-0.368, 0.695, 23.571], [-3.425, 0.701, 23.577], [-6.512, 0.708, 23.595], [-8.046, 4.473, 23.706], [-11.141, 4.483, 23.685], [-14.213, 4.478, 23.668], [-1.903, 4.472, 23.671], [-4.968, 4.474, 23.7], [-8.047, 3.023, 24.534], [-11.142, 3.014, 24.488], [-14.216, 3.018, 24.479], [-1.904, 3.02, 24.494], [-4.966, 3.019, 24.54], [-9.587, 6.385, 24.934], [-12.692, 6.382, 24.926], [-0.359, 6.375, 24.935], [-3.416, 6.38, 24.939], [-6.508, 6.387, 24.954], [-8.052, 1.124, 25.175], [-11.144, 1.103, 25.18], [-14.22, 1.12, 25.158], [-1.895, 1.126, 25.144], [-4.952, 1.108, 25.221], [-9.619, 4.457, 25.162], [-12.679, 4.452, 25.142], [-0.366, 4.444, 25.152], [-3.421, 4.453, 25.173], [-6.495, 4.457, 25.187], [-9.617, 2.525, 25.422], [-12.671, 2.52, 25.405], [-0.362, 2.53, 25.41], [-3.436, 2.529, 25.476], [-6.485, 2.523, 25.489]]}, "structure_relaxed_in_r2scan": {"lattice_angstrom": [[0.0, 6.662, 0.0], [-15.386, 0.0, 0.0], [-5.611, 0.458, 41.315]], "species": ["B", "B", "B", "B", "B", "B", "B", "B", "B", "B", "B", "B", "B", "B", "B", "B", "B", "B", "B", "B", "B", "B", "B", "B", "B", "B", "B", "B", "B", "B", "B", "B", "B", "B", "B", "Fe", "Fe", "Fe", "Fe", "Fe", "Fe", "Fe", "Fe", "Fe", "Fe", "B", "B", "B", "B", "B", "Si", "Si", "Si", "Si", "Si", "Si", "Fe", "Fe", "Si", "Si", "Si", "Si", "Si", "Si", "Si", "Si", "Si", "Si", "Si", "Si", "Si", "Si", "Si", "Si", "Si", "Si", "Si", "Si", "Si", "Si", "Si", "Si", "Si", "Si", "Si", "Si", "Si", "Si", "Si", "Si", "Si", "Si", "Si", "Si", "Si", "Si", "Si", "Si", "Si", "Si", "Si", "Si", "Si", "Si", "Si", "Si", "Si", "Si", "Si", "Si", "Si", "Si", "Si", "Si", "Si", "Si", "Si", "Si", "Si", "Si", "Si", "Si", "Si", "Si", "Si", "Si", "Si", "Si", "Si", "Si", "Si", "Si", "Si", "Si", "Si", "Si", "Si", "Si", "Si", "Si", "Si", "Si", "Si", "Si", "Si", "Si", "Si", "Si", "Si", "Si", "Si", "Si", "Si", "Si", "Si", "Si", "Si", "Si", "Si", "Si", "Si", "Si", "Si", "Si", "Si", "Si", "Si", "Si", "Si", "Si", "Si", "Si", "Si", "Si", "Si", "Si", "Si", "Fe", "Si", "Si", "Si", "Si", "Si", "Si", "Si", "Si", "B", "B", "B", "B", "B", "Fe", "Fe", "B", "Fe", "Fe", "Fe", "Fe", "Fe", "B", "Fe", "Fe", "Fe", "B", "B", "B", "B", "B", "B", "B", "B", "B", "B", "B", "B", "B", "B", "B", "B", "B", "B", "B", "B", "B", "B", "B", "B", "B", "B", "B", "B", "B", "B", "B", "B", "B", "B", "B", "B", "B", "Fe", "Fe", "Fe", "Fe", "Fe", "Fe", "Fe", "Fe", "Fe", "Fe", "B", "B", "B", "B", "B", "B", "B", "B", "B", "B", "B", "B", "B", "B", "B", "B", "B", "B", "B", "B", "B", "B", "B", "B", "B", "B", "B", "B", "B", "B", "B", "B", "B", "B", "B", "B", "B", "B", "B", "B", "Fe", "Fe", "Fe", "Fe", "Fe", "Fe", "Fe", "Fe", "Fe", "Fe", "B", "B", "B", "B", "B", "B", "B", "B", "B", "B", "B", "B", "B", "B", "B", "B", "B", "B", "B", "B", "B", "B", "B", "B", "B", "B", "B", "B", "B", "B", "B", "B", "B", "B", "B", "B", "B", "B", "B", "B", "Fe", "Fe", "Fe", "Fe", "Fe", "Fe", "Fe", "Fe", "Fe", "Fe", "B", "B", "B", "B", "B"], "cartesian_positions_angstrom": [[-5.552, 5.396, -15.478], [-14.755, 5.402, -15.466], [-2.468, 5.409, -15.416], [-11.674, 5.414, -15.391], [-8.634, 5.396, -15.404], [-2.496, 3.985, -14.561], [-11.712, 3.966, -14.521], [-8.635, 3.97, -14.524], [-5.581, 4.079, -14.471], [-14.759, 4.138, -14.41], [-7.091, 1.017, -14.472], [-4.029, 1.045, -14.43], [-13.252, 1.042, -14.381], [-10.153, 1.116, -14.404], [-0.874, 1.025, -14.392], [-7.081, 3.006, -14.245], [-4.075, 3.033, -14.197], [-13.278, 3.016, -14.165], [-0.905, 3.031, -14.175], [-10.166, 3.029, -14.17], [-11.658, 0.163, -14.136], [-2.444, 0.086, -14.133], [-8.689, 0.106, -14.131], [-5.553, -0.006, -14.093], [-14.736, -0.062, -14.033], [-11.586, 5.325, -13.451], [-8.635, 5.291, -13.36], [-2.46, 5.29, -13.283], [-5.569, 5.388, -12.95], [-7.105, 1.971, -12.883], [-4.067, 2.057, -12.811], [-14.744, 5.436, -12.731], [-13.3, 1.988, -12.756], [-10.184, 2.147, -12.742], [-0.93, 2.109, -12.754], [-2.57, 3.401, -12.788], [-7.26, 0.035, -12.692], [-8.46, 3.41, -12.697], [-1.026, 0.014, -12.682], [-3.881, 0.09, -12.656], [-13.008, 0.009, -12.706], [-10.158, 0.074, -12.688], [-11.835, 3.439, -12.693], [-14.706, 3.389, -12.655], [-5.773, 3.438, -12.654], [-0.992, 4.678, -12.289], [-4.017, 4.813, -12.224], [-7.18, 4.856, -12.217], [-13.348, 4.909, -11.688], [-11.539, 5.168, -11.666], [-5.602, 1.205, -11.606], [-2.404, 1.479, -11.492], [-8.66, 1.557, -11.479], [-11.706, 1.562, -11.497], [-15.032, 1.613, -11.198], [-9.728, 4.419, -10.97], [-1.181, 3.272, -10.76], [-14.544, 6.275, -10.65], [-8.146, 6.197, -10.531], [-3.345, 3.686, -10.585], [-1.209, 5.535, -10.405], [-3.517, 6.148, -10.432], [-5.52, 3.033, -10.31], [-12.399, 6.393, -10.245], [-14.489, 3.986, -10.241], [-9.686, 3.445, -8.526], [-1.769, 3.28, -8.42], [-15.268, 6.617, -8.417], [-7.68, 6.658, -8.254], [-13.498, 3.346, -8.211], [-3.845, 6.667, -8.18], [-11.529, 6.676, -8.1], [-5.829, 3.401, -8.072], [-9.589, 1.206, -7.552], [-1.831, 1.086, -7.52], [-3.759, 4.405, -7.469], [-7.81, 4.458, -7.451], [-5.776, 1.124, -7.458], [-11.548, 4.428, -7.46], [-13.488, 1.124, -7.434], [-15.399, 4.484, -7.388], [-5.77, 1.11, -5.104], [-7.693, 4.442, -5.104], [-1.923, 1.11, -5.104], [-3.846, 4.442, -5.104], [-13.462, 1.11, -5.104], [0.0, 4.442, -5.104], [-9.616, 1.11, -5.104], [-11.539, 4.442, -5.104], [-3.846, 2.221, -4.318], [-5.77, 5.552, -4.318], [0.0, 2.221, -4.318], [-1.923, 5.552, -4.318], [-11.539, 2.221, -4.318], [-13.462, 5.552, -4.318], [-7.693, 2.221, -4.318], [-9.616, 5.552, -4.318], [-3.846, 2.221, -1.963], [-5.77, 5.552, -1.963], [0.0, 2.221, -1.963], [-1.923, 5.552, -1.963], [-11.539, 2.221, -1.963], [-13.462, 5.552, -1.963], [-7.693, 2.221, -1.963], [-9.616, 5.552, -1.963], [-1.923, 3.331, -1.178], [-3.846, 0.0, -1.178], [-13.462, 3.331, -1.178], [0.0, 6.662, -1.178], [-9.616, 3.331, -1.178], [-11.539, 6.662, -1.178], [-5.77, 3.331, -1.178], [-7.693, 6.662, -1.178], [-1.923, 3.331, 1.178], [-3.846, 6.662, 1.178], [-13.462, 3.331, 1.178], [0.0, 6.662, 1.178], [-9.616, 3.331, 1.178], [-11.539, 6.662, 1.178], [-5.77, 3.331, 1.178], [-7.693, 6.662, 1.178], [0.0, 4.442, 1.963], [-1.923, 1.11, 1.963], [-11.539, 4.442, 1.963], [-13.462, 1.11, 1.963], [-7.693, 4.442, 1.963], [-9.616, 1.11, 1.963], [-3.846, 4.442, 1.963], [-5.77, 1.11, 1.963], [0.0, 4.442, 4.318], [-1.923, 1.11, 4.318], [-11.539, 4.442, 4.318], [-13.462, 1.11, 4.318], [-7.693, 4.442, 4.318], [-9.616, 1.11, 4.318], [-3.846, 4.442, 4.318], [-5.77, 1.11, 4.318], [-13.462, 5.552, 5.104], [0.0, 2.221, 5.104], [-9.616, 5.552, 5.104], [-11.539, 2.221, 5.104], [-5.77, 5.552, 5.104], [-7.693, 2.221, 5.104], [-1.923, 5.552, 5.104], [-3.846, 2.221, 5.104], [-7.711, 2.178, 7.434], [-3.82, 2.23, 7.444], [-1.907, 5.557, 7.449], [-0.005, 2.231, 7.461], [-5.754, 5.546, 7.461], [-13.464, 5.571, 7.478], [-11.574, 2.221, 7.481], [-9.622, 5.553, 7.502], [-5.789, 3.286, 8.143], [-9.616, 3.296, 8.219], [-3.819, 6.67, 8.21], [-0.008, 0.017, 8.264], [-13.496, 3.356, 8.283], [-1.91, 3.352, 8.267], [-7.665, 6.637, 8.291], [-11.551, 0.009, 8.32], [-5.786, 3.272, 10.457], [-9.607, 3.273, 10.562], [-3.785, 6.677, 10.55], [-0.033, 0.042, 10.626], [-13.551, 3.363, 10.656], [-1.9, 3.363, 10.634], [-7.647, 0.019, 10.69], [-11.556, 0.028, 10.714], [-3.905, 4.427, 11.207], [-7.652, 4.402, 11.303], [-11.53, 4.392, 11.27], [-9.585, 1.071, 11.504], [-5.636, 1.107, 11.414], [-13.534, 1.153, 11.469], [-1.933, 1.168, 11.458], [-0.053, 4.545, 11.549], [-6.6, 6.041, 13.143], [-4.891, 4.458, 13.319], [-11.295, 4.022, 13.54], [-7.971, 4.066, 13.587], [-5.194, 1.365, 13.752], [-9.42, 0.789, 13.876], [-14.097, 1.401, 13.751], [-1.919, 1.529, 13.795], [-0.255, 4.838, 13.918], [-9.693, 4.779, 14.657], [-11.14, 1.523, 14.662], [-3.412, 4.689, 14.696], [-12.755, 4.715, 14.734], [-6.482, 4.842, 14.777], [-3.715, 2.826, 14.944], [-0.197, 2.724, 14.96], [-6.68, 0.668, 14.901], [-2.105, 6.104, 14.976], [-9.624, 2.853, 15.016], [-11.267, 6.078, 15.038], [-14.018, 6.141, 15.059], [-6.484, 2.858, 15.051], [-0.36, 0.61, 14.853], [-4.824, 6.075, 15.022], [-8.137, 5.992, 15.056], [-12.716, 2.82, 15.096], [-3.464, 0.888, 15.023], [-12.647, 0.87, 15.14], [-1.867, 4.026, 15.036], [-14.244, 4.215, 15.588], [-5.038, 4.218, 15.77], [-11.163, 4.212, 15.803], [-8.062, 4.176, 15.826], [-1.89, 2.878, 16.354], [-11.129, 2.677, 16.432], [-8.084, 2.635, 16.406], [-14.264, 2.758, 16.46], [-0.403, 6.49, 16.435], [-5.028, 2.715, 16.477], [-6.549, 6.576, 16.5], [-3.427, 6.548, 16.516], [-12.703, 6.556, 16.602], [-9.622, 6.537, 16.536], [-6.549, 1.761, 16.742], [-0.406, 1.76, 16.664], [-3.445, 1.818, 16.72], [-9.59, 1.762, 16.764], [-1.915, 5.402, 16.729], [-12.734, 1.819, 16.848], [-14.236, 5.534, 16.844], [-8.106, 5.582, 16.906], [-11.144, 5.601, 16.909], [-4.994, 5.608, 16.89], [-11.146, 4.128, 17.737], [-8.076, 4.104, 17.724], [-5.008, 4.133, 17.714], [-14.239, 4.119, 17.737], [-1.928, 4.104, 17.757], [-9.623, 0.783, 18.079], [-12.681, 0.804, 18.141], [-0.4, 0.776, 17.992], [-3.457, 0.803, 18.046], [-6.542, 0.798, 18.074], [-8.082, 2.217, 18.439], [-11.149, 2.232, 18.438], [-14.233, 2.222, 18.428], [-1.93, 2.227, 18.383], [-4.991, 2.23, 18.433], [-9.621, 5.535, 18.448], [-12.689, 5.54, 18.437], [-0.389, 5.522, 18.388], [-3.462, 5.539, 18.412], [-6.537, 5.542, 18.41], [-9.606, 3.611, 18.612], [-12.694, 3.614, 18.617], [-0.389, 3.606, 18.609], [-3.467, 3.621, 18.615], [-6.544, 3.614, 18.612], [-8.077, 0.3, 19.012], [-11.146, 0.313, 19.048], [-14.256, 0.304, 18.998], [-1.918, 0.306, 18.956], [-4.996, 0.312, 19.0], [-8.077, 5.55, 19.911], [-11.152, 5.536, 19.91], [-14.246, 5.546, 19.889], [-1.923, 5.559, 19.88], [-4.996, 5.557, 19.901], [-9.609, 2.618, 19.99], [-12.695, 2.618, 19.987], [-0.39, 2.605, 19.97], [-3.463, 2.61, 19.973], [-6.536, 2.617, 19.981], [-9.612, 4.587, 20.24], [-12.696, 4.594, 20.235], [-0.392, 4.598, 20.214], [-3.462, 4.601, 20.223], [-6.536, 4.6, 20.226], [-8.073, 1.646, 20.306], [-11.147, 1.663, 20.314], [-14.24, 1.642, 20.294], [-1.926, 1.635, 20.266], [-5.002, 1.647, 20.301], [-8.072, 0.236, 21.202], [-11.151, 0.236, 21.185], [-14.241, 0.233, 21.185], [-1.926, 0.241, 21.189], [-5.0, 0.236, 21.199], [-9.613, 3.576, 21.562], [-12.696, 3.577, 21.558], [-0.391, 3.577, 21.538], [-3.461, 3.58, 21.545], [-6.535, 3.58, 21.553], [-8.074, 4.991, 21.838], [-11.155, 4.989, 21.837], [-14.237, 4.989, 21.821], [-1.924, 4.995, 21.814], [-5.0, 4.99, 21.832], [-9.615, 1.657, 21.837], [-12.697, 1.656, 21.827], [-0.389, 1.659, 21.818], [-3.462, 1.661, 21.82], [-6.536, 1.661, 21.835], [-9.614, 6.399, 22.092], [-12.696, 6.397, 22.077], [-0.389, 6.401, 22.083], [-3.463, 6.404, 22.092], [-6.536, 6.403, 22.104], [-8.072, 3.085, 22.453], [-11.156, 3.078, 22.471], [-14.239, 3.08, 22.451], [-1.926, 3.086, 22.439], [-4.998, 3.081, 22.455], [-8.072, 1.684, 23.36], [-11.158, 1.655, 23.349], [-14.24, 1.664, 23.336], [-1.924, 1.678, 23.336], [-4.994, 1.679, 23.371], [-9.612, 5.378, 23.417], [-12.703, 5.386, 23.407], [-0.391, 5.382, 23.411], [-3.456, 5.385, 23.416], [-6.538, 5.38, 23.426], [-9.61, 0.713, 23.669], [-12.704, 0.702, 23.658], [-0.391, 0.706, 23.66], [-3.453, 0.71, 23.667], [-6.536, 0.716, 23.678], [-8.071, 4.42, 23.76], [-11.16, 4.436, 23.754], [-14.237, 4.432, 23.739], [-1.928, 4.425, 23.738], [-4.996, 4.428, 23.763], [-8.068, 3.015, 24.674], [-11.158, 3.0, 24.62], [-14.237, 3.01, 24.622], [-1.936, 3.012, 24.644], [-4.997, 3.01, 24.671], [-9.608, 6.361, 25.009], [-12.716, 6.359, 25.007], [-0.388, 6.361, 25.013], [-3.442, 6.365, 25.024], [-6.535, 6.368, 25.026], [-8.088, 1.104, 25.232], [-11.167, 1.079, 25.242], [-14.238, 1.098, 25.224], [-1.911, 1.106, 25.207], [-4.983, 1.086, 25.252], [-9.636, 4.438, 25.229], [-12.698, 4.437, 25.213], [-0.384, 4.436, 25.231], [-3.44, 4.445, 25.227], [-6.533, 4.447, 25.244], [-9.642, 2.518, 25.565], [-12.689, 2.512, 25.535], [-0.39, 2.528, 25.55], [-3.468, 2.524, 25.603], [-6.513, 2.52, 25.618]]}}, {"contact_face": "(110)", "contact_strains_percent": [-3.8, -3.8], "area_angstrom2": 76.9, "formula": "B134Fe40Si108", "electron_barrier_eV": 0.49, "hole_barrier_eV": 0.63, "interface_energy_J_per_m2": 0.87, "k_mesh": [4, 2, 1], "largest_force_eV_per_angstrom": 0.085, "relaxation_settled": true, "thickest_mixed_layer_angstrom": 0.0, "contact_atoms": 174, "contact_atoms_over_3.6_angstrom_from_the_semiconductors": 108, "structure_from_the_learned_potential": {"lattice_angstrom": [[0.0, 6.662, 0.0], [-11.539, 0.0, 0.0], [-2.124, -0.12, 43.92]], "species": ["B", "B", "B", "B", "B", "B", "B", "B", "B", "B", "B", "B", "B", "B", "B", "B", "B", "B", "B", "B", "B", "B", "B", "B", "B", "B", "B", "Fe", "Fe", "Fe", "Fe", "Fe", "Fe", "Fe", "Fe", "B", "B", "B", "B", "Si", "Si", "Si", "Si", "Si", "Si", "Si", "Si", "Si", "Si", "Si", "Si", "Si", "Si", "Si", "Si", "Si", "Si", "Si", "Si", "Si", "Si", "Si", "Si", "Si", "Si", "Si", "Si", "Si", "Si", "Si", "Si", "Si", "Si", "Si", "Si", "Si", "Si", "Si", "Si", "Si", "Si", "Si", "Si", "Si", "Si", "Si", "Si", "Si", "Si", "Si", "Si", "Si", "Si", "Si", "Si", "Si", "Si", "Si", "Si", "Si", "Si", "Si", "Si", "Si", "Si", "Si", "Si", "Si", "Si", "Si", "Si", "Si", "Si", "Si", "Si", "Si", "Si", "Si", "Si", "Si", "Si", "Si", "Si", "Si", "Si", "Si", "Si", "Si", "Si", "Si", "Si", "Si", "Si", "Si", "Si", "Si", "Si", "Si", "Si", "Si", "Si", "Si", "Si", "Si", "Si", "Si", "Si", "B", "B", "B", "B", "Fe", "Fe", "Fe", "Fe", "Fe", "Fe", "Fe", "Fe", "B", "B", "B", "B", "B", "B", "B", "B", "B", "B", "B", "B", "B", "B", "B", "B", "B", "B", "B", "B", "B", "B", "B", "B", "B", "B", "B", "B", "B", "B", "B", "Fe", "Fe", "Fe", "Fe", "Fe", "Fe", "Fe", "Fe", "B", "B", "B", "B", "B", "B", "B", "B", "B", "B", "B", "B", "B", "B", "B", "B", "B", "B", "B", "B", "B", "B", "B", "B", "B", "B", "B", "B", "B", "B", "B", "B", "Fe", "Fe", "Fe", "Fe", "Fe", "Fe", "Fe", "Fe", "B", "B", "B", "B", "B", "B", "B", "B", "B", "B", "B", "B", "B", "B", "B", "B", "B", "B", "B", "B", "B", "B", "B", "B", "B", "B", "B", "B", "B", "B", "B", "B", "Fe", "Fe", "Fe", "Fe", "Fe", "Fe", "Fe", "Fe", "B", "B", "B", "B"], "cartesian_positions_angstrom": [[-7.063, 2.777, -17.767], [-4.197, 2.781, -17.788], [-1.312, 2.79, -17.727], [-9.962, 2.784, -17.715], [-4.216, 1.302, -16.984], [-7.039, 1.323, -16.931], [-1.329, 1.332, -16.895], [-9.932, 1.344, -16.842], [-5.637, 5.173, -16.878], [-8.521, 5.14, -16.842], [-2.775, 5.162, -16.824], [-11.403, 5.171, -16.759], [-5.609, 0.292, -16.685], [-2.79, 0.304, -16.621], [-8.488, 0.332, -16.604], [-11.404, 0.338, -16.53], [-4.234, 4.205, -16.566], [-7.043, 4.162, -16.518], [-1.328, 4.188, -16.495], [-9.937, 4.172, -16.482], [-4.203, 2.687, -15.933], [-7.021, 2.673, -15.751], [-9.945, 2.714, -15.694], [-1.342, 2.722, -15.685], [-8.441, 6.04, -15.126], [-2.947, 6.023, -15.115], [-11.398, 6.13, -15.022], [-2.865, 4.064, -15.116], [-6.942, 0.719, -15.112], [-8.448, 4.077, -15.092], [-11.4, 4.14, -15.064], [-5.576, 4.056, -15.093], [-4.206, 0.87, -15.076], [-1.474, 0.786, -15.042], [-9.803, 0.813, -14.953], [-11.402, 2.224, -14.842], [-2.775, 2.203, -14.742], [-6.931, 5.423, -14.734], [-5.692, 2.169, -14.68], [-8.241, 2.199, -13.873], [-5.242, 5.971, -13.816], [-1.472, 5.434, -13.792], [-9.87, 5.412, -13.743], [-4.202, 2.889, -13.513], [-11.458, 1.034, -13.314], [-7.748, 2.248, -11.517], [-5.671, 5.657, -11.484], [-1.823, 5.558, -11.436], [-9.617, 5.528, -11.399], [-3.893, 2.32, -11.283], [-11.536, 2.109, -11.251], [-7.655, 0.03, -10.714], [-5.846, 3.424, -10.651], [-3.769, 0.041, -10.638], [-1.911, 3.348, -10.614], [-9.618, 3.312, -10.609], [-11.497, 6.59, -10.452], [-7.674, 6.669, -8.317], [-5.805, 3.362, -8.277], [-3.817, 6.674, -8.269], [-9.613, 3.322, -8.248], [-1.916, 3.331, -8.249], [-11.52, 6.626, -8.14], [-5.76, 1.126, -7.493], [-3.854, 4.446, -7.481], [-7.706, 4.464, -7.464], [-9.583, 1.103, -7.46], [-1.911, 1.112, -7.448], [-11.534, 4.405, -7.432], [-5.77, 1.11, -5.104], [-7.693, 4.442, -5.104], [-1.923, 1.11, -5.104], [-3.846, 4.442, -5.104], [-9.616, 1.11, -5.104], [0.0, 4.442, -5.104], [-3.846, 2.221, -4.318], [-5.77, 5.552, -4.318], [0.0, 2.221, -4.318], [-1.923, 5.552, -4.318], [-7.693, 2.221, -4.318], [-9.616, 5.552, -4.318], [-3.846, 2.221, -1.963], [-5.77, 5.552, -1.963], [0.0, 2.221, -1.963], [-1.923, 5.552, -1.963], [-7.693, 2.221, -1.963], [-9.616, 5.552, -1.963], [-1.923, 3.331, -1.178], [-3.846, 6.662, -1.178], [-9.616, 3.331, -1.178], [0.0, 6.662, -1.178], [-5.77, 3.331, -1.178], [-7.693, 6.662, -1.178], [-1.923, 3.331, 1.178], [-3.846, 6.662, 1.178], [-9.616, 3.331, 1.178], [0.0, 6.662, 1.178], [-5.77, 3.331, 1.178], [-7.693, 6.662, 1.178], [0.0, 4.442, 1.963], [-1.923, 1.11, 1.963], [-7.693, 4.442, 1.963], [-9.616, 1.11, 1.963], [-3.846, 4.442, 1.963], [-5.77, 1.11, 1.963], [0.0, 4.442, 4.318], [-1.923, 1.11, 4.318], [-7.693, 4.442, 4.318], [-9.616, 1.11, 4.318], [-3.846, 4.442, 4.318], [-5.77, 1.11, 4.318], [-9.616, 5.552, 5.104], [0.0, 2.221, 5.104], [-5.77, 5.552, 5.104], [-7.693, 2.221, 5.104], [-1.923, 5.552, 5.104], [-3.846, 2.221, 5.104], [-5.755, 5.538, 7.449], [-1.929, 5.554, 7.451], [-9.648, 5.543, 7.454], [-3.841, 2.222, 7.458], [-11.54, 2.231, 7.472], [-7.703, 2.228, 7.482], [-7.701, 6.628, 8.167], [-3.84, 6.666, 8.244], [-1.927, 3.342, 8.252], [-0.026, 0.01, 8.254], [-5.756, 3.326, 8.265], [-9.63, 3.345, 8.309], [-7.704, 6.562, 10.488], [-3.828, 6.665, 10.602], [-1.939, 3.366, 10.61], [-0.07, 0.018, 10.618], [-5.743, 3.325, 10.633], [-9.632, 3.363, 10.706], [-9.6, 1.063, 11.225], [-5.822, 1.049, 11.242], [-7.642, 4.39, 11.468], [-3.825, 4.479, 11.455], [-1.964, 1.188, 11.458], [-0.071, 4.493, 11.475], [-9.329, 0.808, 13.494], [-6.16, 0.672, 13.502], [-3.59, 4.786, 13.788], [-0.48, 4.814, 13.792], [-7.315, 4.224, 13.833], [-2.042, 1.387, 13.848], [-7.717, 1.394, 14.598], [-9.09, 4.702, 14.654], [-4.8, 1.376, 14.771], [-10.634, 1.479, 14.828], [-7.762, 6.162, 15.066], [-2.074, 6.151, 15.037], [-6.257, 2.675, 15.068], [-9.025, 2.769, 15.08], [-0.656, 2.801, 15.071], [-3.488, 2.811, 15.087], [-10.478, 6.151, 15.091], [-4.918, 6.162, 15.122], [-10.613, 4.093, 15.092], [-2.035, 4.204, 15.076], [-5.016, 4.186, 15.141], [-0.569, 0.856, 15.52], [-3.45, 0.874, 15.744], [-9.152, 0.901, 15.888], [-6.318, 0.858, 15.901], [-0.56, 6.129, 16.46], [-6.341, 6.009, 16.538], [-3.43, 6.077, 16.535], [-9.148, 6.035, 16.555], [-10.667, 3.214, 16.586], [-2.01, 3.246, 16.578], [-4.887, 3.25, 16.634], [-7.724, 3.271, 16.668], [-1.987, 5.09, 16.78], [-4.879, 5.063, 16.832], [-10.674, 5.087, 16.813], [-7.738, 5.048, 16.867], [-0.584, 2.168, 16.864], [-3.433, 2.232, 16.922], [-9.161, 2.281, 16.961], [-6.328, 2.252, 16.971], [-6.321, 0.774, 17.778], [-9.183, 0.794, 17.768], [-3.437, 0.783, 17.767], [-0.55, 0.778, 17.793], [-4.874, 4.129, 18.209], [-7.748, 4.121, 18.217], [-10.645, 4.126, 18.167], [-1.99, 4.125, 18.142], [-3.428, 5.563, 18.495], [-6.307, 5.567, 18.522], [-9.2, 5.562, 18.498], [-0.552, 5.564, 18.454], [-4.86, 2.228, 18.506], [-7.757, 2.228, 18.531], [-10.666, 2.223, 18.474], [-1.989, 2.22, 18.483], [-4.871, 0.323, 18.735], [-7.756, 0.321, 18.742], [-10.638, 0.318, 18.717], [-1.992, 0.318, 18.726], [-3.421, 3.679, 19.2], [-6.311, 3.68, 19.228], [-9.212, 3.676, 19.202], [-0.556, 3.677, 19.173], [-3.419, 2.233, 20.032], [-6.307, 2.226, 20.037], [-9.213, 2.228, 20.026], [-0.55, 2.236, 20.024], [-4.866, 6.045, 20.135], [-7.762, 6.041, 20.136], [-10.648, 6.043, 20.122], [-1.99, 6.042, 20.126], [-4.864, 1.239, 20.332], [-7.762, 1.241, 20.338], [-10.651, 1.235, 20.318], [-1.986, 1.235, 20.323], [-3.422, 5.049, 20.416], [-6.31, 5.059, 20.435], [-9.208, 5.051, 20.419], [-0.548, 5.046, 20.39], [-3.42, 3.604, 21.243], [-6.31, 3.605, 21.24], [-9.213, 3.603, 21.237], [-0.55, 3.606, 21.238], [-4.861, 0.297, 21.718], [-7.761, 0.298, 21.719], [-10.651, 0.293, 21.709], [-1.982, 0.293, 21.711], [-3.415, 1.722, 21.97], [-6.307, 1.722, 21.964], [-9.216, 1.722, 21.961], [-0.549, 1.723, 21.966], [-4.855, 5.054, 21.967], [-7.767, 5.053, 21.962], [-10.66, 5.053, 21.965], [-1.981, 5.053, 21.97], [-4.863, 3.149, 22.214], [-7.761, 3.146, 22.201], [-10.65, 3.152, 22.221], [-1.982, 3.153, 22.23], [-3.42, 6.504, 22.699], [-6.312, 6.503, 22.688], [-9.212, 6.501, 22.691], [-0.551, 6.504, 22.7], [-3.418, 5.061, 23.527], [-6.309, 5.049, 23.488], [-9.208, 5.052, 23.508], [-0.549, 5.062, 23.535], [-4.86, 2.205, 23.601], [-7.764, 2.204, 23.582], [-10.656, 2.212, 23.613], [-1.985, 2.213, 23.629], [-4.863, 4.064, 23.798], [-7.76, 4.064, 23.784], [-10.651, 4.062, 23.809], [-1.985, 4.061, 23.821], [-3.413, 1.215, 23.913], [-6.308, 1.222, 23.893], [-9.214, 1.22, 23.894], [-0.551, 1.216, 23.916], [-3.419, 6.431, 24.749], [-6.311, 6.427, 24.696], [-9.208, 6.427, 24.711], [-0.552, 6.433, 24.754], [-4.861, 3.122, 25.194], [-7.758, 3.125, 25.174], [-10.649, 3.128, 25.215], [-1.985, 3.126, 25.229], [-3.423, 4.548, 25.452], [-6.306, 4.536, 25.389], [-9.202, 4.535, 25.43], [-0.552, 4.548, 25.461], [-4.857, 1.216, 25.422], [-7.77, 1.222, 25.392], [-10.652, 1.226, 25.442], [-1.983, 1.225, 25.488], [-4.879, 5.98, 25.723], [-7.753, 5.983, 25.698], [-10.636, 5.987, 25.741], [-1.987, 5.988, 25.79]]}, "structure_relaxed_in_r2scan": {"lattice_angstrom": [[0.0, 6.662, 0.0], [-11.539, 0.0, 0.0], [-2.122, -0.181, 43.972]], "species": ["B", "B", "B", "B", "B", "B", "B", "B", "B", "B", "B", "B", "B", "B", "B", "B", "B", "B", "B", "B", "B", "B", "B", "B", "B", "B", "B", "Fe", "Fe", "Fe", "Fe", "Fe", "Fe", "Fe", "Fe", "B", "B", "B", "B", "Si", "Si", "Si", "Si", "Si", "Si", "Si", "Si", "Si", "Si", "Si", "Si", "Si", "Si", "Si", "Si", "Si", "Si", "Si", "Si", "Si", "Si", "Si", "Si", "Si", "Si", "Si", "Si", "Si", "Si", "Si", "Si", "Si", "Si", "Si", "Si", "Si", "Si", "Si", "Si", "Si", "Si", "Si", "Si", "Si", "Si", "Si", "Si", "Si", "Si", "Si", "Si", "Si", "Si", "Si", "Si", "Si", "Si", "Si", "Si", "Si", "Si", "Si", "Si", "Si", "Si", "Si", "Si", "Si", "Si", "Si", "Si", "Si", "Si", "Si", "Si", "Si", "Si", "Si", "Si", "Si", "Si", "Si", "Si", "Si", "Si", "Si", "Si", "Si", "Si", "Si", "Si", "Si", "Si", "Si", "Si", "Si", "Si", "Si", "Si", "Si", "Si", "Si", "Si", "Si", "Si", "Si", "Si", "B", "B", "B", "B", "Fe", "Fe", "Fe", "Fe", "Fe", "Fe", "Fe", "Fe", "B", "B", "B", "B", "B", "B", "B", "B", "B", "B", "B", "B", "B", "B", "B", "B", "B", "B", "B", "B", "B", "B", "B", "B", "B", "B", "B", "B", "B", "B", "B", "Fe", "Fe", "Fe", "Fe", "Fe", "Fe", "Fe", "Fe", "B", "B", "B", "B", "B", "B", "B", "B", "B", "B", "B", "B", "B", "B", "B", "B", "B", "B", "B", "B", "B", "B", "B", "B", "B", "B", "B", "B", "B", "B", "B", "B", "Fe", "Fe", "Fe", "Fe", "Fe", "Fe", "Fe", "Fe", "B", "B", "B", "B", "B", "B", "B", "B", "B", "B", "B", "B", "B", "B", "B", "B", "B", "B", "B", "B", "B", "B", "B", "B", "B", "B", "B", "B", "B", "B", "B", "B", "Fe", "Fe", "Fe", "Fe", "Fe", "Fe", "Fe", "Fe", "B", "B", "B", "B"], "cartesian_positions_angstrom": [[-7.043, 2.816, -17.805], [-4.161, 2.8, -17.826], [-1.284, 2.805, -17.825], [-9.949, 2.801, -17.8], [-4.177, 1.341, -16.999], [-7.036, 1.416, -16.922], [-1.303, 1.374, -16.957], [-9.923, 1.394, -16.889], [-5.614, 5.175, -16.887], [-8.52, 5.148, -16.878], [-2.719, 5.167, -16.897], [-11.383, 5.187, -16.863], [-5.609, 0.346, -16.675], [-2.76, 0.319, -16.66], [-8.466, 0.364, -16.614], [-11.379, 0.373, -16.618], [-4.176, 4.235, -16.6], [-7.039, 4.197, -16.46], [-1.285, 4.179, -16.582], [-9.944, 4.178, -16.566], [-4.137, 2.727, -15.938], [-7.035, 2.752, -15.627], [-9.953, 2.734, -15.722], [-1.274, 2.732, -15.709], [-8.434, 6.065, -15.04], [-2.926, 6.042, -15.085], [-11.388, 6.17, -15.12], [-2.742, 4.097, -15.178], [-6.953, 0.762, -15.132], [-8.593, 4.146, -15.136], [-11.398, 4.175, -15.143], [-5.439, 4.103, -15.123], [-4.142, 0.916, -15.101], [-1.458, 0.804, -15.143], [-9.773, 0.845, -15.03], [-11.378, 2.271, -14.744], [-2.719, 2.236, -14.796], [-6.952, 5.389, -14.703], [-5.632, 2.226, -14.701], [-8.276, 2.282, -13.888], [-5.286, 6.049, -13.817], [-1.389, 5.511, -13.772], [-9.944, 5.467, -13.716], [-4.122, 2.913, -13.526], [-11.449, 0.944, -13.313], [-7.75, 2.252, -11.533], [-5.688, 5.663, -11.487], [-1.83, 5.573, -11.412], [-9.641, 5.541, -11.367], [-3.892, 2.318, -11.294], [-11.544, 2.105, -11.266], [-7.67, 0.039, -10.705], [-5.85, 3.419, -10.662], [-3.785, 0.042, -10.635], [-1.912, 3.349, -10.615], [-9.624, 3.308, -10.609], [-11.512, 6.603, -10.406], [-7.684, 6.666, -8.312], [-5.808, 3.365, -8.285], [-3.821, 6.687, -8.266], [-9.622, 3.323, -8.247], [-1.921, 3.338, -8.25], [-11.528, 6.629, -8.107], [-5.771, 1.125, -7.497], [-3.86, 4.454, -7.486], [-7.709, 4.458, -7.466], [-9.587, 1.106, -7.454], [-1.917, 1.12, -7.445], [-11.54, 4.403, -7.427], [-5.77, 1.11, -5.104], [-7.693, 4.442, -5.104], [-1.923, 1.11, -5.104], [-3.846, 4.442, -5.104], [-9.616, 1.11, -5.104], [0.0, 4.442, -5.104], [-3.846, 2.221, -4.318], [-5.77, 5.552, -4.318], [0.0, 2.221, -4.318], [-1.923, 5.552, -4.318], [-7.693, 2.221, -4.318], [-9.616, 5.552, -4.318], [-3.846, 2.221, -1.963], [-5.77, 5.552, -1.963], [0.0, 2.221, -1.963], [-1.923, 5.552, -1.963], [-7.693, 2.221, -1.963], [-9.616, 5.552, -1.963], [-1.923, 3.331, -1.178], [-3.846, 6.662, -1.178], [-9.616, 3.331, -1.178], [0.0, 6.662, -1.178], [-5.77, 3.331, -1.178], [-7.693, 6.662, -1.178], [-1.923, 3.331, 1.178], [-3.846, 6.662, 1.178], [-9.616, 3.331, 1.178], [0.0, 6.662, 1.178], [-5.77, 3.331, 1.178], [-7.693, 6.662, 1.178], [0.0, 4.442, 1.963], [-1.923, 1.11, 1.963], [-7.693, 4.442, 1.963], [-9.616, 1.11, 1.963], [-3.846, 4.442, 1.963], [-5.77, 1.11, 1.963], [0.0, 4.442, 4.318], [-1.923, 1.11, 4.318], [-7.693, 4.442, 4.318], [-9.616, 1.11, 4.318], [-3.846, 4.442, 4.318], [-5.77, 1.11, 4.318], [-9.616, 5.552, 5.104], [0.0, 2.221, 5.104], [-5.77, 5.552, 5.104], [-7.693, 2.221, 5.104], [-1.923, 5.552, 5.104], [-3.846, 2.221, 5.104], [-5.748, 5.536, 7.444], [-1.927, 5.561, 7.453], [-9.646, 5.542, 7.456], [-3.844, 2.225, 7.455], [-11.538, 2.236, 7.47], [-7.703, 2.224, 7.485], [-7.693, 6.616, 8.164], [-3.841, 6.668, 8.242], [-1.93, 3.343, 8.239], [-0.02, 0.018, 8.26], [-5.758, 3.324, 8.26], [-9.628, 3.341, 8.313], [-7.687, 6.544, 10.484], [-3.824, 6.664, 10.597], [-1.931, 3.361, 10.59], [-0.045, 0.013, 10.626], [-5.756, 3.327, 10.627], [-9.631, 3.36, 10.708], [-9.562, 1.06, 11.229], [-5.821, 1.054, 11.241], [-7.654, 4.371, 11.492], [-3.828, 4.461, 11.428], [-1.952, 1.182, 11.453], [-0.071, 4.482, 11.475], [-9.248, 0.844, 13.501], [-6.13, 0.682, 13.508], [-3.563, 4.781, 13.756], [-0.502, 4.847, 13.773], [-7.349, 4.099, 13.869], [-2.072, 1.394, 13.812], [-7.665, 1.509, 14.671], [-9.063, 4.727, 14.694], [-4.674, 1.368, 14.695], [-10.678, 1.431, 14.715], [-7.66, 6.195, 15.02], [-2.15, 6.136, 15.034], [-6.068, 2.657, 15.05], [-9.186, 2.755, 15.055], [-0.655, 2.803, 15.071], [-3.416, 2.803, 15.102], [-10.473, 6.149, 15.077], [-4.842, 6.172, 15.131], [-10.638, 4.156, 15.033], [-2.01, 4.214, 15.053], [-4.973, 4.207, 15.112], [-0.603, 0.831, 15.322], [-3.398, 0.895, 15.797], [-9.132, 0.905, 15.821], [-6.248, 0.869, 15.869], [-0.557, 6.204, 16.443], [-6.289, 6.033, 16.539], [-3.401, 6.097, 16.568], [-9.133, 6.05, 16.508], [-10.678, 3.229, 16.56], [-1.964, 3.258, 16.591], [-4.825, 3.276, 16.636], [-7.702, 3.267, 16.579], [-1.954, 5.121, 16.79], [-4.835, 5.095, 16.859], [-10.677, 5.147, 16.811], [-7.708, 5.093, 16.829], [-0.565, 2.114, 16.832], [-3.4, 2.258, 16.942], [-9.149, 2.289, 16.917], [-6.28, 2.275, 16.924], [-6.288, 0.81, 17.774], [-9.154, 0.822, 17.765], [-3.413, 0.815, 17.786], [-0.529, 0.795, 17.824], [-4.853, 4.146, 18.2], [-7.724, 4.13, 18.151], [-10.622, 4.14, 18.115], [-1.962, 4.142, 18.132], [-3.406, 5.584, 18.526], [-6.294, 5.586, 18.526], [-9.164, 5.579, 18.492], [-0.525, 5.586, 18.488], [-4.851, 2.242, 18.522], [-7.725, 2.243, 18.516], [-10.624, 2.23, 18.474], [-1.966, 2.231, 18.504], [-4.854, 0.336, 18.733], [-7.731, 0.34, 18.725], [-10.605, 0.327, 18.703], [-1.968, 0.332, 18.736], [-3.393, 3.682, 19.16], [-6.296, 3.683, 19.171], [-9.185, 3.676, 19.117], [-0.52, 3.677, 19.112], [-3.401, 2.254, 20.031], [-6.295, 2.253, 20.036], [-9.18, 2.262, 20.018], [-0.516, 2.263, 20.019], [-4.849, 6.028, 20.116], [-7.738, 6.024, 20.108], [-10.613, 6.021, 20.096], [-1.96, 6.02, 20.114], [-4.848, 1.275, 20.346], [-7.739, 1.274, 20.339], [-10.616, 1.274, 20.323], [-1.958, 1.277, 20.341], [-3.404, 5.036, 20.417], [-6.296, 5.042, 20.418], [-9.177, 5.026, 20.394], [-0.516, 5.024, 20.388], [-3.401, 3.614, 21.286], [-6.294, 3.616, 21.283], [-9.183, 3.613, 21.286], [-0.516, 3.617, 21.289], [-4.849, 0.291, 21.699], [-7.738, 0.29, 21.694], [-10.617, 0.289, 21.681], [-1.958, 0.29, 21.693], [-3.402, 1.715, 21.965], [-6.293, 1.717, 21.965], [-9.181, 1.715, 21.96], [-0.517, 1.718, 21.961], [-4.847, 5.048, 21.966], [-7.742, 5.047, 21.964], [-10.617, 5.049, 21.962], [-1.958, 5.048, 21.967], [-4.848, 3.142, 22.234], [-7.738, 3.142, 22.238], [-10.618, 3.146, 22.252], [-1.96, 3.143, 22.24], [-3.402, 6.481, 22.647], [-6.295, 6.482, 22.648], [-9.181, 6.482, 22.648], [-0.516, 6.484, 22.645], [-3.401, 5.059, 23.519], [-6.296, 5.055, 23.51], [-9.179, 5.065, 23.538], [-0.516, 5.068, 23.53], [-4.847, 2.156, 23.585], [-7.739, 2.159, 23.591], [-10.618, 2.163, 23.607], [-1.958, 2.157, 23.597], [-4.846, 4.069, 23.813], [-7.739, 4.069, 23.816], [-10.618, 4.07, 23.831], [-1.958, 4.068, 23.822], [-3.4, 1.178, 23.902], [-6.296, 1.182, 23.899], [-9.182, 1.18, 23.908], [-0.516, 1.179, 23.911], [-3.402, 6.417, 24.784], [-6.297, 6.411, 24.76], [-9.182, 6.42, 24.8], [-0.516, 6.422, 24.803], [-4.849, 3.098, 25.194], [-7.735, 3.104, 25.207], [-10.617, 3.112, 25.237], [-1.959, 3.101, 25.209], [-3.405, 4.511, 25.412], [-6.293, 4.505, 25.391], [-9.17, 4.511, 25.445], [-0.521, 4.514, 25.42], [-4.849, 1.194, 25.414], [-7.734, 1.201, 25.421], [-10.62, 1.212, 25.448], [-1.964, 1.198, 25.448], [-4.859, 5.948, 25.748], [-7.73, 5.958, 25.771], [-10.611, 5.966, 25.801], [-1.964, 5.956, 25.774]]}}, {"contact_face": "(110)", "contact_strains_percent": [-3.8, -3.8], "area_angstrom2": 76.9, "formula": "B135Fe43Si96", "electron_barrier_eV": 0.41, "hole_barrier_eV": 0.71, "interface_energy_J_per_m2": 1.31, "rough_electron_barriers_at_the_semiconductors_upper_and_lower_faces_from_the_field_in_its_middle_eV": [0.35, 0.47], "depth_of_the_deepest_atom_whose_bonding_differs_from_the_bulks_angstrom": 3.8, "k_mesh": [4, 2, 1], "largest_force_eV_per_angstrom": 0.166, "relaxation_settled": true, "thickest_mixed_layer_angstrom": 0.9, "contact_atoms": 178, "contact_atoms_over_3.6_angstrom_from_the_semiconductors": 112, "structure_from_the_learned_potential": {"lattice_angstrom": [[0.0, 6.662, 0.0], [-11.539, 0.0, 0.0], [-1.381, 3.219, 40.797]], "species": ["B", "B", "B", "B", "B", "B", "B", "B", "B", "B", "B", "B", "B", "B", "B", "B", "B", "B", "B", "B", "B", "B", "B", "B", "B", "Fe", "Fe", "Fe", "B", "Fe", "B", "Fe", "Fe", "Fe", "Fe", "B", "B", "B", "B", "B", "Si", "Si", "Si", "Si", "Fe", "Si", "Si", "Fe", "Si", "Si", "Si", "Si", "Si", "Si", "Si", "Si", "Si", "Si", "Si", "Si", "Si", "Si", "Si", "Si", "Si", "Si", "Si", "Si", "Si", "Si", "Si", "Si", "Si", "Si", "Si", "Si", "Si", "Si", "Si", "Si", "Si", "Si", "Si", "Si", "Si", "Si", "Si", "Si", "Si", "Si", "Si", "Si", "Si", "Si", "Si", "Si", "Si", "Si", "Si", "Si", "Si", "Si", "Si", "Si", "Si", "Si", "Si", "Si", "Si", "Si", "Si", "Si", "Si", "Si", "Si", "Si", "Si", "Si", "Si", "Si", "Si", "Si", "Si", "Si", "Si", "Si", "Si", "Si", "Si", "Si", "Si", "Si", "Fe", "Si", "Si", "Si", "Si", "Si", "Si", "B", "B", "B", "B", "Fe", "Fe", "Fe", "Fe", "Fe", "Fe", "Fe", "Fe", "B", "B", "B", "B", "B", "B", "B", "B", "B", "B", "B", "B", "B", "B", "B", "B", "B", "B", "B", "B", "B", "B", "B", "B", "B", "B", "B", "B", "B", "B", "B", "Fe", "Fe", "Fe", "Fe", "Fe", "Fe", "Fe", "Fe", "B", "B", "B", "B", "B", "B", "B", "B", "B", "B", "B", "B", "B", "B", "B", "B", "B", "B", "B", "B", "B", "B", "B", "B", "B", "B", "B", "B", "B", "B", "B", "B", "Fe", "Fe", "Fe", "Fe", "Fe", "Fe", "Fe", "Fe", "B", "B", "B", "B", "B", "B", "B", "B", "B", "B", "B", "B", "B", "B", "B", "B", "B", "B", "B", "B", "B", "B", "B", "B", "B", "B", "B", "B", "B", "B", "B", "B", "Fe", "Fe", "Fe", "Fe", "Fe", "Fe", "Fe", "Fe", "B", "B", "B", "B"], "cartesian_positions_angstrom": [[-1.254, 6.384, -14.668], [-9.887, 6.399, -14.686], [-4.153, 6.412, -14.657], [-7.006, 6.388, -14.661], [-9.895, 1.2, -13.883], [-6.99, 1.198, -13.834], [-1.236, 1.176, -13.842], [-4.171, 1.23, -13.831], [-11.333, 4.055, -13.766], [-5.592, 3.997, -13.747], [-2.694, 4.025, -13.703], [-8.431, 3.998, -13.699], [-11.341, 2.227, -13.569], [-5.602, 2.226, -13.539], [-2.687, 2.186, -13.474], [-8.439, 2.191, -13.472], [-9.848, 5.016, -13.476], [-4.189, 5.005, -13.453], [-6.983, 4.964, -13.409], [-1.266, 5.005, -13.399], [-4.18, 6.519, -12.746], [-7.006, 6.474, -12.747], [-9.876, 6.484, -12.675], [-1.26, 6.461, -12.601], [-11.345, 3.183, -12.065], [-10.025, 1.742, -12.062], [-11.225, 5.051, -12.034], [-8.419, 5.119, -12.012], [-2.706, 3.048, -11.957], [-1.103, 1.742, -12.008], [-8.302, 3.065, -11.932], [-2.868, 5.104, -11.97], [-6.957, 1.636, -11.945], [-5.547, 5.094, -11.942], [-4.299, 1.716, -11.935], [-11.312, 0.233, -11.711], [-8.595, 0.413, -11.593], [-2.638, 0.477, -11.614], [-4.228, 3.645, -11.52], [-5.59, 0.31, -11.48], [-9.748, 3.748, -10.706], [-6.003, 3.172, -10.676], [-1.321, 3.905, -10.638], [-7.217, 6.334, -10.4], [-1.149, 6.375, -10.412], [-3.978, 6.438, -10.34], [-11.071, 1.288, -10.033], [-8.838, 1.613, -9.875], [-1.856, 3.329, -8.356], [-9.535, 3.396, -8.343], [-5.775, 3.346, -8.313], [-0.24, 6.488, -8.229], [-7.681, 0.072, -8.18], [-3.92, 6.638, -8.066], [-9.778, 1.077, -7.655], [-1.984, 1.131, -7.457], [-3.812, 4.382, -7.48], [-7.663, 4.48, -7.453], [-11.506, 4.32, -7.422], [-5.803, 1.183, -7.41], [-5.77, 1.11, -5.104], [-7.693, 4.442, -5.104], [-1.923, 1.11, -5.104], [-3.846, 4.442, -5.104], [-9.616, 1.11, -5.104], [0.0, 4.442, -5.104], [-3.846, 2.221, -4.318], [-5.77, 5.552, -4.318], [0.0, 2.221, -4.318], [-1.923, 5.552, -4.318], [-7.693, 2.221, -4.318], [-9.616, 5.552, -4.318], [-3.846, 2.221, -1.963], [-5.77, 5.552, -1.963], [0.0, 2.221, -1.963], [-1.923, 5.552, -1.963], [-7.693, 2.221, -1.963], [-9.616, 5.552, -1.963], [-1.923, 3.331, -1.178], [-3.846, 6.662, -1.178], [-9.616, 3.331, -1.178], [0.0, 6.662, -1.178], [-5.77, 3.331, -1.178], [-7.693, 6.662, -1.178], [-1.923, 3.331, 1.178], [-3.846, 6.662, 1.178], [-9.616, 3.331, 1.178], [0.0, 6.662, 1.178], [-5.77, 3.331, 1.178], [-7.693, 6.662, 1.178], [0.0, 4.442, 1.963], [-1.923, 1.11, 1.963], [-7.693, 4.442, 1.963], [-9.616, 1.11, 1.963], [-3.846, 4.442, 1.963], [-5.77, 1.11, 1.963], [0.0, 4.442, 4.318], [-1.923, 1.11, 4.318], [-7.693, 4.442, 4.318], [-9.616, 1.11, 4.318], [-3.846, 4.442, 4.318], [-5.77, 1.11, 4.318], [-9.616, 5.552, 5.104], [0.0, 2.221, 5.104], [-5.77, 5.552, 5.104], [-7.693, 2.221, 5.104], [-1.923, 5.552, 5.104], [-3.846, 2.221, 5.104], [-7.681, 2.234, 7.441], [-11.545, 2.204, 7.452], [-9.623, 5.565, 7.459], [-5.769, 5.542, 7.469], [-1.92, 5.551, 7.476], [-3.868, 2.203, 7.475], [-9.621, 3.326, 8.18], [-7.69, 0.023, 8.207], [-1.932, 3.31, 8.229], [-3.848, 6.642, 8.27], [-11.541, 0.007, 8.285], [-5.776, 3.328, 8.299], [-9.633, 3.295, 10.508], [-7.697, 0.058, 10.546], [-2.033, 3.292, 10.593], [-3.845, 6.653, 10.633], [-11.54, 0.013, 10.665], [-5.796, 3.312, 10.687], [-0.032, 4.382, 11.228], [-7.778, 4.502, 11.245], [-9.587, 1.148, 11.439], [-5.77, 1.072, 11.443], [-3.877, 4.427, 11.481], [-1.931, 1.094, 11.481], [-1.558, 3.182, 12.892], [-11.445, 4.8, 13.47], [-8.235, 4.929, 13.473], [-2.536, 0.874, 13.762], [-9.347, 1.374, 13.797], [-5.638, 0.812, 13.779], [-4.012, 4.223, 13.838], [-9.797, 4.234, 14.577], [-11.158, 0.898, 14.615], [-1.317, 4.152, 14.669], [-6.877, 4.246, 14.755], [-11.118, 2.849, 14.988], [-9.82, 6.128, 15.023], [-8.332, 2.95, 15.024], [-4.076, 6.126, 15.025], [-5.556, 2.816, 15.053], [-1.072, 6.15, 15.057], [-7.013, 6.123, 15.087], [-2.746, 2.804, 15.086], [-4.119, 1.404, 15.076], [-1.13, 1.526, 15.073], [-7.085, 1.437, 15.089], [-2.638, 4.746, 15.677], [-5.517, 4.754, 15.703], [-11.246, 4.721, 15.79], [-8.393, 4.76, 15.871], [-2.626, 6.206, 16.459], [-8.422, 6.274, 16.503], [-5.506, 6.21, 16.49], [-11.234, 6.241, 16.493], [-1.198, 2.395, 16.565], [-4.102, 2.36, 16.575], [-6.964, 2.369, 16.591], [-9.811, 2.356, 16.614], [-6.958, 0.56, 16.789], [-4.076, 0.535, 16.772], [-1.196, 0.542, 16.796], [-9.825, 0.576, 16.816], [-11.242, 3.348, 16.884], [-5.515, 3.39, 16.885], [-2.666, 3.387, 16.888], [-8.409, 3.362, 16.928], [-11.268, 4.824, 17.713], [-8.404, 4.843, 17.735], [-2.628, 4.839, 17.716], [-5.52, 4.84, 17.728], [-6.956, 1.49, 18.168], [-4.076, 1.488, 18.14], [-1.181, 1.491, 18.151], [-9.832, 1.501, 18.165], [-6.945, 3.392, 18.464], [-4.084, 3.395, 18.459], [-1.191, 3.392, 18.435], [-9.843, 3.395, 18.48], [-8.395, 0.054, 18.478], [-5.514, 0.052, 18.458], [-2.629, 0.054, 18.437], [-11.277, 0.051, 18.447], [-6.956, 5.296, 18.695], [-4.068, 5.298, 18.684], [-1.179, 5.297, 18.672], [-9.838, 5.297, 18.696], [-8.395, 1.941, 19.183], [-5.51, 1.938, 19.172], [-2.634, 1.942, 19.152], [-11.285, 1.941, 19.166], [-8.393, 3.393, 19.995], [-5.508, 3.389, 19.996], [-2.627, 3.389, 19.982], [-11.287, 3.391, 19.989], [-6.953, 6.234, 20.096], [-4.069, 6.236, 20.086], [-1.186, 6.232, 20.081], [-9.841, 6.236, 20.094], [-6.952, 4.382, 20.293], [-4.068, 4.384, 20.285], [-1.188, 4.384, 20.277], [-9.843, 4.38, 20.294], [-8.395, 0.562, 20.389], [-5.51, 0.564, 20.379], [-2.626, 0.566, 20.364], [-11.285, 0.563, 20.374], [-8.398, 2.014, 21.2], [-5.512, 2.012, 21.201], [-2.63, 2.013, 21.195], [-11.29, 2.012, 21.196], [-6.952, 5.32, 21.681], [-4.068, 5.322, 21.673], [-1.189, 5.321, 21.671], [-9.841, 5.319, 21.677], [-6.951, 0.563, 21.927], [-4.067, 0.564, 21.924], [-1.192, 0.562, 21.924], [-9.843, 0.564, 21.923], [-8.397, 3.894, 21.928], [-5.507, 3.894, 21.929], [-2.629, 3.893, 21.924], [-11.289, 3.893, 21.926], [-6.952, 2.467, 22.176], [-4.067, 2.466, 22.18], [-1.188, 2.465, 22.178], [-9.841, 2.467, 22.172], [-8.399, 5.778, 22.653], [-5.509, 5.777, 22.656], [-2.631, 5.777, 22.656], [-11.285, 5.774, 22.651], [-8.396, 0.562, 23.472], [-5.509, 0.562, 23.478], [-2.631, 0.562, 23.484], [-11.278, 0.56, 23.467], [-6.954, 3.41, 23.561], [-4.074, 3.408, 23.575], [-1.189, 3.409, 23.567], [-9.837, 3.41, 23.562], [-6.954, 1.553, 23.763], [-4.074, 1.557, 23.772], [-1.186, 1.551, 23.767], [-9.838, 1.555, 23.759], [-8.396, 4.402, 23.856], [-5.51, 4.403, 23.864], [-2.633, 4.402, 23.864], [-11.28, 4.4, 23.863], [-8.4, 5.851, 24.684], [-5.516, 5.85, 24.695], [-2.638, 5.851, 24.698], [-11.276, 5.848, 24.689], [-6.959, 2.492, 25.158], [-4.083, 2.494, 25.175], [-1.184, 2.485, 25.166], [-9.824, 2.495, 25.157], [-6.957, 4.396, 25.375], [-4.074, 4.401, 25.417], [-1.195, 4.394, 25.388], [-9.828, 4.398, 25.392], [-8.398, 1.074, 25.39], [-5.521, 1.075, 25.401], [-2.642, 1.076, 25.408], [-11.263, 1.074, 25.376], [-6.96, 6.289, 25.702], [-4.08, 6.299, 25.722], [-1.183, 6.309, 25.681], [-9.828, 6.29, 25.722]]}, "structure_relaxed_in_r2scan": {"lattice_angstrom": [[0.0, 6.662, 0.0], [-11.539, 0.0, 0.0], [-1.337, 3.183, 40.87]], "species": ["B", "B", "B", "B", "B", "B", "B", "B", "B", "B", "B", "B", "B", "B", "B", "B", "B", "B", "B", "B", "B", "B", "B", "B", "B", "Fe", "Fe", "Fe", "B", "Fe", "B", "Fe", "Fe", "Fe", "Fe", "B", "B", "B", "B", "B", "Si", "Si", "Si", "Si", "Fe", "Si", "Si", "Fe", "Si", "Si", "Si", "Si", "Si", "Si", "Si", "Si", "Si", "Si", "Si", "Si", "Si", "Si", "Si", "Si", "Si", "Si", "Si", "Si", "Si", "Si", "Si", "Si", "Si", "Si", "Si", "Si", "Si", "Si", "Si", "Si", "Si", "Si", "Si", "Si", "Si", "Si", "Si", "Si", "Si", "Si", "Si", "Si", "Si", "Si", "Si", "Si", "Si", "Si", "Si", "Si", "Si", "Si", "Si", "Si", "Si", "Si", "Si", "Si", "Si", "Si", "Si", "Si", "Si", "Si", "Si", "Si", "Si", "Si", "Si", "Si", "Si", "Si", "Si", "Si", "Si", "Si", "Si", "Si", "Si", "Si", "Si", "Si", "Fe", "Si", "Si", "Si", "Si", "Si", "Si", "B", "B", "B", "B", "Fe", "Fe", "Fe", "Fe", "Fe", "Fe", "Fe", "Fe", "B", "B", "B", "B", "B", "B", "B", "B", "B", "B", "B", "B", "B", "B", "B", "B", "B", "B", "B", "B", "B", "B", "B", "B", "B", "B", "B", "B", "B", "B", "B", "Fe", "Fe", "Fe", "Fe", "Fe", "Fe", "Fe", "Fe", "B", "B", "B", "B", "B", "B", "B", "B", "B", "B", "B", "B", "B", "B", "B", "B", "B", "B", "B", "B", "B", "B", "B", "B", "B", "B", "B", "B", "B", "B", "B", "B", "Fe", "Fe", "Fe", "Fe", "Fe", "Fe", "Fe", "Fe", "B", "B", "B", "B", "B", "B", "B", "B", "B", "B", "B", "B", "B", "B", "B", "B", "B", "B", "B", "B", "B", "B", "B", "B", "B", "B", "B", "B", "B", "B", "B", "B", "Fe", "Fe", "Fe", "Fe", "Fe", "Fe", "Fe", "Fe", "B", "B", "B", "B"], "cartesian_positions_angstrom": [[-1.272, 6.448, -14.741], [-9.903, 6.463, -14.743], [-4.175, 6.475, -14.722], [-7.029, 6.451, -14.721], [-9.907, 1.264, -13.93], [-7.032, 1.251, -13.883], [-1.261, 1.213, -13.882], [-4.186, 1.267, -13.872], [-11.347, 4.119, -13.825], [-5.616, 4.094, -13.814], [-2.706, 4.115, -13.779], [-8.455, 4.102, -13.824], [-11.368, 2.28, -13.616], [-5.616, 2.286, -13.577], [-2.699, 2.247, -13.513], [-8.462, 2.286, -13.493], [-9.867, 5.068, -13.531], [-4.207, 5.053, -13.477], [-7.015, 5.032, -13.478], [-1.276, 5.058, -13.444], [-4.174, 6.568, -12.75], [-7.057, 6.528, -12.785], [-9.873, 6.541, -12.737], [-1.28, 6.505, -12.619], [-11.384, 3.233, -12.049], [-10.085, 1.779, -12.118], [-11.219, 5.099, -12.108], [-8.438, 5.128, -12.071], [-2.718, 3.064, -11.903], [-1.12, 1.78, -12.066], [-8.343, 2.964, -11.773], [-2.86, 5.128, -12.019], [-6.92, 1.685, -12.026], [-5.611, 5.168, -11.962], [-4.308, 1.782, -12.001], [-11.336, 0.275, -11.782], [-8.591, 0.503, -11.676], [-2.638, 0.518, -11.626], [-4.253, 3.723, -11.586], [-5.617, 0.361, -11.514], [-9.764, 3.791, -10.703], [-6.017, 3.202, -10.706], [-1.335, 4.013, -10.649], [-7.33, 6.344, -10.425], [-1.145, 6.413, -10.422], [-3.97, 6.492, -10.379], [-10.974, 1.136, -10.045], [-8.859, 1.656, -9.923], [-1.874, 3.331, -8.366], [-9.554, 3.408, -8.334], [-5.795, 3.357, -8.327], [-0.27, 6.471, -8.232], [-7.692, 0.07, -8.197], [-3.937, 6.645, -8.09], [-9.795, 1.096, -7.631], [-2.006, 1.136, -7.46], [-3.828, 4.389, -7.478], [-7.684, 4.489, -7.446], [-11.523, 4.312, -7.412], [-5.821, 1.184, -7.419], [-5.77, 1.11, -5.104], [-7.693, 4.442, -5.104], [-1.923, 1.11, -5.104], [-3.846, 4.442, -5.104], [-9.616, 1.11, -5.104], [0.0, 4.442, -5.104], [-3.846, 2.221, -4.318], [-5.77, 5.552, -4.318], [0.0, 2.221, -4.318], [-1.923, 5.552, -4.318], [-7.693, 2.221, -4.318], [-9.616, 5.552, -4.318], [-3.846, 2.221, -1.963], [-5.77, 5.552, -1.963], [0.0, 2.221, -1.963], [-1.923, 5.552, -1.963], [-7.693, 2.221, -1.963], [-9.616, 5.552, -1.963], [-1.923, 3.331, -1.178], [-3.846, 6.662, -1.178], [-9.616, 3.331, -1.178], [0.0, 6.662, -1.178], [-5.77, 3.331, -1.178], [-7.693, 6.662, -1.178], [-1.923, 3.331, 1.178], [-3.846, 6.662, 1.178], [-9.616, 3.331, 1.178], [0.0, 6.662, 1.178], [-5.77, 3.331, 1.178], [-7.693, 6.662, 1.178], [0.0, 4.442, 1.963], [-1.923, 1.11, 1.963], [-7.693, 4.442, 1.963], [-9.616, 1.11, 1.963], [-3.846, 4.442, 1.963], [-5.77, 1.11, 1.963], [0.0, 4.442, 4.318], [-1.923, 1.11, 4.318], [-7.693, 4.442, 4.318], [-9.616, 1.11, 4.318], [-3.846, 4.442, 4.318], [-5.77, 1.11, 4.318], [-9.616, 5.552, 5.104], [0.0, 2.221, 5.104], [-5.77, 5.552, 5.104], [-7.693, 2.221, 5.104], [-1.923, 5.552, 5.104], [-3.846, 2.221, 5.104], [-7.674, 2.243, 7.441], [-11.548, 2.217, 7.45], [-9.613, 5.566, 7.458], [-5.771, 5.54, 7.466], [-1.91, 5.554, 7.474], [-3.854, 2.208, 7.48], [-9.618, 3.322, 8.186], [-7.685, 0.03, 8.207], [-1.923, 3.321, 8.261], [-3.846, 6.636, 8.254], [-11.528, 0.011, 8.272], [-5.767, 3.326, 8.306], [-9.611, 3.282, 10.515], [-7.687, 0.056, 10.543], [-1.994, 3.284, 10.631], [-3.847, 6.638, 10.605], [-11.534, 0.009, 10.644], [-5.774, 3.304, 10.695], [0.021, 4.39, 11.262], [-7.755, 4.493, 11.246], [-9.579, 1.129, 11.465], [-5.752, 1.059, 11.455], [-3.861, 4.428, 11.485], [-1.937, 1.068, 11.442], [-1.46, 3.025, 12.99], [-11.463, 4.851, 13.494], [-8.21, 4.925, 13.47], [-2.564, 0.859, 13.709], [-9.326, 1.345, 13.835], [-5.6, 0.747, 13.787], [-4.016, 4.233, 13.844], [-9.772, 4.209, 14.623], [-11.152, 0.805, 14.664], [-1.305, 4.136, 14.672], [-6.86, 4.236, 14.764], [-11.074, 2.8, 15.016], [-9.722, 6.078, 15.016], [-8.284, 2.933, 15.039], [-3.917, 6.142, 15.029], [-5.506, 2.815, 15.057], [-1.188, 6.17, 15.058], [-7.064, 6.108, 15.101], [-2.78, 2.803, 15.088], [-4.101, 1.392, 15.056], [-1.097, 1.666, 14.78], [-7.067, 1.416, 15.016], [-2.602, 4.715, 15.727], [-5.437, 4.779, 15.56], [-11.261, 4.711, 15.745], [-8.36, 4.726, 15.869], [-2.608, 6.182, 16.511], [-8.39, 6.23, 16.532], [-5.471, 6.17, 16.449], [-11.236, 6.24, 16.428], [-1.18, 2.321, 16.515], [-4.087, 2.343, 16.589], [-6.919, 2.343, 16.578], [-9.79, 2.331, 16.595], [-6.913, 0.511, 16.802], [-4.053, 0.493, 16.793], [-1.184, 0.462, 16.844], [-9.809, 0.501, 16.825], [-11.246, 3.338, 16.872], [-5.49, 3.413, 16.869], [-2.622, 3.357, 16.889], [-8.374, 3.334, 16.929], [-11.254, 4.79, 17.725], [-8.379, 4.795, 17.756], [-2.6, 4.796, 17.738], [-5.486, 4.815, 17.756], [-6.931, 1.464, 18.142], [-4.053, 1.463, 18.133], [-1.155, 1.474, 18.104], [-9.809, 1.468, 18.137], [-6.925, 3.376, 18.474], [-4.057, 3.376, 18.479], [-1.159, 3.374, 18.45], [-9.819, 3.366, 18.481], [-8.373, 0.022, 18.502], [-5.491, 0.02, 18.483], [-2.603, 0.024, 18.496], [-11.256, 0.014, 18.47], [-6.933, 5.277, 18.699], [-4.038, 5.278, 18.69], [-1.157, 5.274, 18.682], [-9.822, 5.272, 18.694], [-8.369, 1.926, 19.137], [-5.487, 1.926, 19.128], [-2.602, 1.932, 19.104], [-11.265, 1.926, 19.108], [-8.373, 3.356, 20.0], [-5.486, 3.356, 20.005], [-2.603, 3.35, 19.998], [-11.262, 3.349, 19.997], [-6.928, 6.242, 20.089], [-4.043, 6.242, 20.085], [-1.161, 6.24, 20.078], [-9.82, 6.24, 20.083], [-6.929, 4.334, 20.313], [-4.043, 4.336, 20.311], [-1.161, 4.329, 20.301], [-9.82, 4.332, 20.31], [-8.374, 0.566, 20.39], [-5.486, 0.568, 20.381], [-2.601, 0.579, 20.379], [-11.26, 0.571, 20.371], [-8.371, 1.994, 21.253], [-5.488, 1.992, 21.254], [-2.602, 1.995, 21.261], [-11.263, 1.988, 21.256], [-6.928, 5.316, 21.67], [-4.045, 5.319, 21.664], [-1.163, 5.315, 21.659], [-9.818, 5.315, 21.663], [-6.927, 0.556, 21.94], [-4.046, 0.563, 21.942], [-1.164, 0.554, 21.941], [-9.816, 0.559, 21.933], [-8.372, 3.892, 21.932], [-5.486, 3.891, 21.944], [-2.603, 3.891, 21.943], [-11.262, 3.887, 21.934], [-6.929, 2.463, 22.21], [-4.047, 2.466, 22.216], [-1.163, 2.461, 22.218], [-9.815, 2.463, 22.207], [-8.375, 5.788, 22.618], [-5.484, 5.79, 22.628], [-2.606, 5.789, 22.624], [-11.258, 5.783, 22.616], [-8.371, 0.548, 23.492], [-5.488, 0.552, 23.501], [-2.609, 0.548, 23.503], [-11.254, 0.542, 23.487], [-6.929, 3.444, 23.566], [-4.051, 3.448, 23.579], [-1.164, 3.445, 23.57], [-9.812, 3.449, 23.562], [-6.93, 1.541, 23.792], [-4.052, 1.544, 23.802], [-1.162, 1.536, 23.797], [-9.81, 1.539, 23.786], [-8.372, 4.427, 23.868], [-5.489, 4.429, 23.881], [-2.609, 4.428, 23.881], [-11.256, 4.426, 23.874], [-8.377, 5.852, 24.748], [-5.49, 5.852, 24.764], [-2.61, 5.853, 24.766], [-11.249, 5.848, 24.757], [-6.937, 2.511, 25.179], [-4.06, 2.508, 25.199], [-1.154, 2.497, 25.194], [-9.802, 2.506, 25.177], [-6.936, 4.415, 25.396], [-4.049, 4.412, 25.436], [-1.168, 4.402, 25.398], [-9.803, 4.404, 25.403], [-8.368, 1.096, 25.382], [-5.496, 1.099, 25.405], [-2.62, 1.098, 25.404], [-11.242, 1.096, 25.363], [-6.94, 6.31, 25.743], [-4.058, 6.315, 25.769], [-1.157, 6.327, 25.722], [-9.804, 6.3, 25.763]]}}], "notes_on_the_results": {"notes": ["the search could add or remove atoms at the chemical potentials given, as if from a reservoir, and the interface energy includes what that gained; had the two crystals been their only source, with pure elements left over, the same cells would give 1.38 J/m², or less if those elements reacted in turn"]}, "run_times": ["structure search with the learned potential PET-MAD, 7 runs (274 to 376 atoms): 1,308 to 2,670 s each on 16 vCPUs (AMD EPYC).", "r²SCAN relaxation in our DFT code, 4 runs (274 to 355 atoms): 714 to 1,575 s each on 16 vCPUs (AMD EPYC, Intel Xeon).", "r²SCAN single point in our DFT code (298 atoms): 668 s on 60 vCPUs (AMD EPYC).", "r²SCAN single point in our DFT code (355 atoms): 172 s on 60 vCPUs (AMD EPYC).", "r²SCAN single point in our DFT code, 2 runs (274 to 282 atoms): 163 to 179 s each on 16 vCPUs (AMD EPYC)."]}